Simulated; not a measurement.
{"series": "Added H atoms in amorphous In–Ga oxides", "what_changes": "Ga's share of the cations, and the rate of cooling where the members' names differ in it", "about": "These values are gathered from the members' own records, and the series may have further members that aren't given here. A pair of members is compared in the methods that have both. The methods disagree on it if two put it in opposite orders, each by more than any stated margin, and it's otherwise too close to tell if one is within that margin. Signs are counted likewise. A percentage is null where the mean size is within the margin. Agreement between methods doesn't show that they're right.", "quantities": [{"quantity": "the share of sites that aren't at charge +1 with the Fermi level at the conduction edge, before any hop, in %", "methods_and_checks": ["Plane-wave PAW DFT, in periodic amorphous cells of about 72 metal atoms that a learned potential quenched and r²SCAN relaxed. r²SCAN found the structures, and the hybrids are single points there. DD-PBE0 has 1/ε∞ of exact exchange, and HISS is a double range-separated hybrid. \"HSE06, relaxed\" is no single point, but has each structure converged again in HSE06. At each charge DFT relaxed starting structures about the site, and for a full shell that stayed there a learned potential proposed more. The lowest form at the site was taken, which needn't be the lowest in the cell. Where hops were searched, it then settled, step by step, into any lower minimum that it reaches with its electrons kept, either over less than 0.2 eV or, if that minimum is no hop away, by a way no higher than its lowest hop. Values are for the settled form unless they say otherwise. H was searched throughout one sphere, of radius 3.5 Å about an O, so its forms lie at different places. At +1 it's a hydroxyl. At −1 it was searched as H⁻ on metal, and separately as a hydroxyl beside two electrons that metals trap within 4.2 Å of the H, and a level takes the lower of those in each method unless it says otherwise. That second search mostly began by drawing two metals together as the O between them made way. It had no learned potential, hops or settling, so how fast its form arises is unknown, and charge 0 wasn't started from it. A formation energy has the Fermi level at the conduction edge, counts O from ½O₂ and H from ½H₂ at rest, and has Kumagai and Oba's correction for a charge's images. A level (q/q′) is the Fermi level at which those charges tie. Levels are counted from the same method's conduction edge in the perfect cell, with its atoms at rest, so a negative one is in the gap and a positive one in the band. A site that traps nothing in r²SCAN counts as a donor in the hybrids too, in which no search was made. From each method's conduction edge, 29 levels lay on average 0.57 eV higher in r²SCAN than in the RPA with G₀W₀'s edge, and 0.40 higher in HSE06 (19 and 14% of G₀W₀'s gap). DD-PBE0's and HISS's differed from the RPA's by 2 and 5% of it (root mean squares), though their gaps are 17% wider. In a larger sample r²SCAN's offset from the RPA was about 60% greater in Ga₂O₃ than in In-rich films, and HSE06's 35% (from seven and eight levels), so both probably understate a fall in levels with Ga. Shallow forms may ionise in a larger cell, and are commonest in films with little Ga. We found no measured thermodynamic level or formation energy of this defect in an amorphous film, so those and their trends with composition are unchecked. r²SCAN and HSE06 make H a shallow donor in crystalline ZnO, In₂O₃ and β-Ga₂O₃, as H or muonium is observed to be, while DD-PBE0 and HISS put its (+1/−1) level 0.3 eV under β-Ga₂O₃'s conduction edge. In dense amorphous InGaZnO₄ each method makes the lowest H⁺ stabler than the lowest H⁻ up to the conduction edge, in all eight cells, and in HSE06 no neutral atom was stable at any of 58 sites, as measured carriers and muons imply. A hydroxyl beside two trapped electrons, which was searched after that check, is stabler than the cell's lowest H⁺ at the edge in one of them in DD-PBE0 and HISS, and in none in r²SCAN or HSE06. With no bar set, H⁻'s filled level there (at the 50 or so sites where it stood out from the valence band) was on average 27% shallower in HSE06 than a measured state that grows with H but may be OH's, and 3 to 6% deeper in HISS and DD-PBE0. Five of hydrogen's harmonic wavenumbers in crystalline ZnO and In₂O₃ were 5.3% from measured ones in r²SCAN (root mean square, with the stretches' anharmonicity taken out), which just misses our bar of 5%. HSE06's gap of amorphous InGaZnO₄ is 21% under measured ones, and DD-PBE0's and HISS's are 8 to 9% over."], "members": [{"member": "In:Ga:Zn = 1:0:0, cooled at 30 K/ps", "note": "Of 28 sites.", "r²SCAN": 0.0, "HSE06": 0.0, "DD-PBE0": 0.0, "HISS": 0.0}, {"member": "In:Ga:Zn = 3:1:0, cooled at 10 K/ps", "note": "Of 32 sites.", "r²SCAN": 0.0, "HSE06": 0.0, "DD-PBE0": 0.0, "HISS": 0.0}, {"member": "In:Ga:Zn = 2:1:0, cooled at 10 K/ps", "note": "Of 32 sites.", "r²SCAN": 0.0, "HSE06": 0.0, "DD-PBE0": 0.0, "HISS": 3.0}, {"member": "In:Ga:Zn = 1:1:0, cooled at 10 K/ps", "note": "Of 32 sites.", "r²SCAN": 0.0, "HSE06": 0.0, "DD-PBE0": 6.0, "HISS": 3.0}, {"member": "In:Ga:Zn = 1:2:0, cooled at 10 K/ps", "note": "Of 32 sites.", "r²SCAN": 0.0, "HSE06": 0.0, "DD-PBE0": 25.0}, {"member": "In:Ga:Zn = 1:5:0, cooled at 10 K/ps", "note": "Of 32 sites.", "r²SCAN": 0.0, "HSE06": 6.0, "DD-PBE0": 75.0, "HISS": 47.0}, {"member": "In:Ga:Zn = 0:1:0, cooled at 10 K/ps", "note": "Of 32 sites.", "r²SCAN": 6.0, "HSE06": 38.0, "DD-PBE0": 100.0, "HISS": 100.0}]}, {"quantity": "the mean over sites of the level (+1/−1) from the conduction edge, in eV", "methods_and_checks": ["Plane-wave PAW DFT, in periodic amorphous cells of about 72 metal atoms that a learned potential quenched and r²SCAN relaxed. r²SCAN found the structures, and the hybrids are single points there. DD-PBE0 has 1/ε∞ of exact exchange, and HISS is a double range-separated hybrid. \"HSE06, relaxed\" is no single point, but has each structure converged again in HSE06. At each charge DFT relaxed starting structures about the site, and for a full shell that stayed there a learned potential proposed more. The lowest form at the site was taken, which needn't be the lowest in the cell. Where hops were searched, it then settled, step by step, into any lower minimum that it reaches with its electrons kept, either over less than 0.2 eV or, if that minimum is no hop away, by a way no higher than its lowest hop. Values are for the settled form unless they say otherwise. H was searched throughout one sphere, of radius 3.5 Å about an O, so its forms lie at different places. At +1 it's a hydroxyl. At −1 it was searched as H⁻ on metal, and separately as a hydroxyl beside two electrons that metals trap within 4.2 Å of the H, and a level takes the lower of those in each method unless it says otherwise. That second search mostly began by drawing two metals together as the O between them made way. It had no learned potential, hops or settling, so how fast its form arises is unknown, and charge 0 wasn't started from it. A formation energy has the Fermi level at the conduction edge, counts O from ½O₂ and H from ½H₂ at rest, and has Kumagai and Oba's correction for a charge's images. A level (q/q′) is the Fermi level at which those charges tie. Levels are counted from the same method's conduction edge in the perfect cell, with its atoms at rest, so a negative one is in the gap and a positive one in the band. A site that has no such form, as one that traps nothing, has no value. Two sites of a cell that give the same values, as where they lead to one form, count once. The methods share their sites, so they can agree on a difference that is only the sites' scatter, and the margin is only about one standard error of a difference. From each method's conduction edge, 29 levels lay on average 0.57 eV higher in r²SCAN than in the RPA with G₀W₀'s edge, and 0.40 higher in HSE06 (19 and 14% of G₀W₀'s gap). DD-PBE0's and HISS's differed from the RPA's by 2 and 5% of it (root mean squares), though their gaps are 17% wider. In a larger sample r²SCAN's offset from the RPA was about 60% greater in Ga₂O₃ than in In-rich films, and HSE06's 35% (from seven and eight levels), so both probably understate a fall in levels with Ga. Shallow forms may ionise in a larger cell, and are commonest in films with little Ga. We found no measured thermodynamic level or formation energy of this defect in an amorphous film, so those and their trends with composition are unchecked. r²SCAN and HSE06 make H a shallow donor in crystalline ZnO, In₂O₃ and β-Ga₂O₃, as H or muonium is observed to be, while DD-PBE0 and HISS put its (+1/−1) level 0.3 eV under β-Ga₂O₃'s conduction edge. In dense amorphous InGaZnO₄ each method makes the lowest H⁺ stabler than the lowest H⁻ up to the conduction edge, in all eight cells, and in HSE06 no neutral atom was stable at any of 58 sites, as measured carriers and muons imply. A hydroxyl beside two trapped electrons, which was searched after that check, is stabler than the cell's lowest H⁺ at the edge in one of them in DD-PBE0 and HISS, and in none in r²SCAN or HSE06. With no bar set, H⁻'s filled level there (at the 50 or so sites where it stood out from the valence band) was on average 27% shallower in HSE06 than a measured state that grows with H but may be OH's, and 3 to 6% deeper in HISS and DD-PBE0. Five of hydrogen's harmonic wavenumbers in crystalline ZnO and In₂O₃ were 5.3% from measured ones in r²SCAN (root mean square, with the stretches' anharmonicity taken out), which just misses our bar of 5%. HSE06's gap of amorphous InGaZnO₄ is 21% under measured ones, and DD-PBE0's and HISS's are 8 to 9% over."], "members": [{"member": "In:Ga:Zn = 1:0:0, cooled at 30 K/ps", "note": "Over 24 of 28 sites, with a standard error of about 0.06. At 15 of those 24 sites it rests on a form that is shallow in r²SCAN, with a filled level over the conduction edge or within 0.3 eV of it, and half or more of such forms ionised in a larger cell.", "r²SCAN": 1.25, "HSE06": 1.11, "DD-PBE0": 0.84, "HISS": 0.81, "HSE06, relaxed": 1.07}, {"member": "In:Ga:Zn = 3:1:0, cooled at 10 K/ps", "note": "Over 29 of 32 sites, with a standard error of about 0.04. At 15 of those 29 sites it rests on a form that is shallow in r²SCAN, with a filled level over the conduction edge or within 0.3 eV of it, and half or more of such forms ionised in a larger cell.", "r²SCAN": 1.14, "HSE06": 0.98, "DD-PBE0": 0.66, "HISS": 0.65, "HSE06, relaxed": 0.93}, {"member": "In:Ga:Zn = 2:1:0, cooled at 10 K/ps", "note": "Over 31 of 32 sites, with a standard error of about 0.04. At 11 of those 31 sites it rests on a form that is shallow in r²SCAN, with a filled level over the conduction edge or within 0.3 eV of it, and half or more of such forms ionised in a larger cell.", "r²SCAN": 1.13, "HSE06": 0.97, "DD-PBE0": 0.63, "HISS": 0.61, "HSE06, relaxed": 0.92}, {"member": "In:Ga:Zn = 1:1:0, cooled at 10 K/ps", "note": "Over 30 of 32 sites, with a standard error of about 0.03. At 9 of those 30 sites it rests on a form that is shallow in r²SCAN, with a filled level over the conduction edge or within 0.3 eV of it, and half or more of such forms ionised in a larger cell.", "r²SCAN": 0.9, "HSE06": 0.74, "DD-PBE0": 0.36, "HISS": 0.45, "HSE06, relaxed": 0.7}, {"member": "In:Ga:Zn = 1:2:0, cooled at 10 K/ps", "note": "Over 30 of 32 sites, with a standard error of about 0.04. At 3 of those 30 sites it rests on a form that is shallow in r²SCAN, with a filled level over the conduction edge or within 0.3 eV of it, and half or more of such forms ionised in a larger cell.", "r²SCAN": 0.74, "HSE06": 0.55, "DD-PBE0": 0.13, "HISS": 0.24, "HSE06, relaxed": 0.52}, {"member": "In:Ga:Zn = 1:5:0, cooled at 10 K/ps", "note": "Over 31 of 32 sites, with a standard error of about 0.04.", "r²SCAN": 0.56, "HSE06": 0.35, "DD-PBE0": -0.13, "HISS": 0.04, "HSE06, relaxed": 0.32}, {"member": "In:Ga:Zn = 0:1:0, cooled at 10 K/ps", "note": "Over 30 of 32 sites, with a standard error of about 0.03.", "r²SCAN": 0.27, "HSE06": 0.04, "DD-PBE0": -0.48, "HISS": -0.33, "HSE06, relaxed": 0.01}], "agreement": {"margin": 0.08, "all methods": {"on_each_member's_sign": {"agree": 5, "disagree": 2}, "on_each_pair's_order": {"agree": 20, "disagree": 0, "too_close_to_tell": 1}}, "HSE06 against r²SCAN": {"on_each_member's_sign": {"agree": 6, "disagree": 0, "too_close_to_tell": 1}, "on_each_pair's_order": {"agree": 20, "disagree": 0, "too_close_to_tell": 1}, "mean_difference": -0.179, "mean_absolute_difference_as_percent_of_the_mean_size": 20.9, "mean_absolute_difference_in_changes_between_members_as_percent_of_their_mean_size": 8.9}, "DD-PBE0 against r²SCAN": {"on_each_member's_sign": {"agree": 5, "disagree": 2}, "on_each_pair's_order": {"agree": 20, "disagree": 0, "too_close_to_tell": 1}, "mean_difference": -0.569, "mean_absolute_difference_as_percent_of_the_mean_size": 66.4, "mean_absolute_difference_in_changes_between_members_as_percent_of_their_mean_size": 34.5}, "HISS against r²SCAN": {"on_each_member's_sign": {"agree": 5, "disagree": 1, "too_close_to_tell": 1}, "on_each_pair's_order": {"agree": 20, "disagree": 0, "too_close_to_tell": 1}, "mean_difference": -0.503, "mean_absolute_difference_as_percent_of_the_mean_size": 58.8, "mean_absolute_difference_in_changes_between_members_as_percent_of_their_mean_size": 14.5}, "HSE06, relaxed against r²SCAN": {"on_each_member's_sign": {"agree": 6, "disagree": 0, "too_close_to_tell": 1}, "on_each_pair's_order": {"agree": 20, "disagree": 0, "too_close_to_tell": 1}, "mean_difference": -0.217, "mean_absolute_difference_as_percent_of_the_mean_size": 25.4, "mean_absolute_difference_in_changes_between_members_as_percent_of_their_mean_size": 7.3}}}, {"quantity": "the mean over sites of the level (+1/−1) from the conduction edge once each charge has made the most downhill of its lowest few hops, if any, in eV", "methods_and_checks": ["Plane-wave PAW DFT, in periodic amorphous cells of about 72 metal atoms that a learned potential quenched and r²SCAN relaxed. r²SCAN found the structures, and the hybrids are single points there. DD-PBE0 has 1/ε∞ of exact exchange, and HISS is a double range-separated hybrid. \"HSE06, relaxed\" is no single point, but has each structure converged again in HSE06. At each charge DFT relaxed starting structures about the site, and for a full shell that stayed there a learned potential proposed more. The lowest form at the site was taken, which needn't be the lowest in the cell. Where hops were searched, it then settled, step by step, into any lower minimum that it reaches with its electrons kept, either over less than 0.2 eV or, if that minimum is no hop away, by a way no higher than its lowest hop. Values are for the settled form unless they say otherwise. H was searched throughout one sphere, of radius 3.5 Å about an O, so its forms lie at different places. At +1 it's a hydroxyl. At −1 it was searched as H⁻ on metal, and separately as a hydroxyl beside two electrons that metals trap within 4.2 Å of the H, and a level takes the lower of those in each method unless it says otherwise. That second search mostly began by drawing two metals together as the O between them made way. It had no learned potential, hops or settling, so how fast its form arises is unknown, and charge 0 wasn't started from it. A formation energy has the Fermi level at the conduction edge, counts O from ½O₂ and H from ½H₂ at rest, and has Kumagai and Oba's correction for a charge's images. A level (q/q′) is the Fermi level at which those charges tie. Levels are counted from the same method's conduction edge in the perfect cell, with its atoms at rest, so a negative one is in the gap and a positive one in the band. A site that has no such form, as one that traps nothing, has no value. Two sites of a cell that give the same values, as where they lead to one form, count once. The methods share their sites, so they can agree on a difference that is only the sites' scatter, and the margin is only about one standard error of a difference. From each method's conduction edge, 29 levels lay on average 0.57 eV higher in r²SCAN than in the RPA with G₀W₀'s edge, and 0.40 higher in HSE06 (19 and 14% of G₀W₀'s gap). DD-PBE0's and HISS's differed from the RPA's by 2 and 5% of it (root mean squares), though their gaps are 17% wider. In a larger sample r²SCAN's offset from the RPA was about 60% greater in Ga₂O₃ than in In-rich films, and HSE06's 35% (from seven and eight levels), so both probably understate a fall in levels with Ga. Shallow forms may ionise in a larger cell, and are commonest in films with little Ga. We found no measured thermodynamic level or formation energy of this defect in an amorphous film, so those and their trends with composition are unchecked. r²SCAN and HSE06 make H a shallow donor in crystalline ZnO, In₂O₃ and β-Ga₂O₃, as H or muonium is observed to be, while DD-PBE0 and HISS put its (+1/−1) level 0.3 eV under β-Ga₂O₃'s conduction edge. In dense amorphous InGaZnO₄ each method makes the lowest H⁺ stabler than the lowest H⁻ up to the conduction edge, in all eight cells, and in HSE06 no neutral atom was stable at any of 58 sites, as measured carriers and muons imply. A hydroxyl beside two trapped electrons, which was searched after that check, is stabler than the cell's lowest H⁺ at the edge in one of them in DD-PBE0 and HISS, and in none in r²SCAN or HSE06. With no bar set, H⁻'s filled level there (at the 50 or so sites where it stood out from the valence band) was on average 27% shallower in HSE06 than a measured state that grows with H but may be OH's, and 3 to 6% deeper in HISS and DD-PBE0. Five of hydrogen's harmonic wavenumbers in crystalline ZnO and In₂O₃ were 5.3% from measured ones in r²SCAN (root mean square, with the stretches' anharmonicity taken out), which just misses our bar of 5%. HSE06's gap of amorphous InGaZnO₄ is 21% under measured ones, and DD-PBE0's and HISS's are 8 to 9% over."], "members": [{"member": "In:Ga:Zn = 1:0:0, cooled at 30 K/ps", "note": "Over 25 of 28 sites, with a standard error of about 0.05. At 16 of those 25 sites it rests on a form that is shallow in r²SCAN, with a filled level over the conduction edge or within 0.3 eV of it, and half or more of such forms ionised in a larger cell.", "r²SCAN": 1.26, "HSE06": 1.13, "DD-PBE0": 0.85, "HISS": 0.83, "HSE06, relaxed": 1.08}, {"member": "In:Ga:Zn = 3:1:0, cooled at 10 K/ps", "note": "Over 29 of 32 sites, with a standard error of about 0.04. At 15 of those 29 sites it rests on a form that is shallow in r²SCAN, with a filled level over the conduction edge or within 0.3 eV of it, and half or more of such forms ionised in a larger cell.", "r²SCAN": 1.14, "HSE06": 0.99, "DD-PBE0": 0.67, "HISS": 0.65, "HSE06, relaxed": 0.94}, {"member": "In:Ga:Zn = 2:1:0, cooled at 10 K/ps", "note": "Over 31 of 32 sites, with a standard error of about 0.04. At 11 of those 31 sites it rests on a form that is shallow in r²SCAN, with a filled level over the conduction edge or within 0.3 eV of it, and half or more of such forms ionised in a larger cell.", "r²SCAN": 1.13, "HSE06": 0.98, "DD-PBE0": 0.64, "HISS": 0.62, "HSE06, relaxed": 0.93}, {"member": "In:Ga:Zn = 1:1:0, cooled at 10 K/ps", "note": "Over 30 of 32 sites, with a standard error of about 0.03. At 9 of those 30 sites it rests on a form that is shallow in r²SCAN, with a filled level over the conduction edge or within 0.3 eV of it, and half or more of such forms ionised in a larger cell.", "r²SCAN": 0.9, "HSE06": 0.74, "DD-PBE0": 0.35, "HISS": 0.45, "HSE06, relaxed": 0.7}, {"member": "In:Ga:Zn = 1:2:0, cooled at 10 K/ps", "note": "Over 30 of 32 sites, with a standard error of about 0.04. At 3 of those 30 sites it rests on a form that is shallow in r²SCAN, with a filled level over the conduction edge or within 0.3 eV of it, and half or more of such forms ionised in a larger cell.", "r²SCAN": 0.75, "HSE06": 0.56, "DD-PBE0": 0.14, "HISS": 0.24, "HSE06, relaxed": 0.52}, {"member": "In:Ga:Zn = 1:5:0, cooled at 10 K/ps", "note": "Over 30 of 32 sites, with a standard error of about 0.05.", "r²SCAN": 0.58, "HSE06": 0.38, "DD-PBE0": -0.1, "HISS": 0.06, "HSE06, relaxed": 0.34}, {"member": "In:Ga:Zn = 0:1:0, cooled at 10 K/ps", "note": "Over 30 of 32 sites, with a standard error of about 0.03.", "r²SCAN": 0.27, "HSE06": 0.04, "DD-PBE0": -0.48, "HISS": -0.32, "HSE06, relaxed": 0.01}], "agreement": {"margin": 0.08, "all methods": {"on_each_member's_sign": {"agree": 5, "disagree": 2}, "on_each_pair's_order": {"agree": 20, "disagree": 0, "too_close_to_tell": 1}}, "HSE06 against r²SCAN": {"on_each_member's_sign": {"agree": 6, "disagree": 0, "too_close_to_tell": 1}, "on_each_pair's_order": {"agree": 20, "disagree": 0, "too_close_to_tell": 1}, "mean_difference": -0.173, "mean_absolute_difference_as_percent_of_the_mean_size": 20.1, "mean_absolute_difference_in_changes_between_members_as_percent_of_their_mean_size": 9.8}, "DD-PBE0 against r²SCAN": {"on_each_member's_sign": {"agree": 5, "disagree": 2}, "on_each_pair's_order": {"agree": 20, "disagree": 0, "too_close_to_tell": 1}, "mean_difference": -0.566, "mean_absolute_difference_as_percent_of_the_mean_size": 65.7, "mean_absolute_difference_in_changes_between_members_as_percent_of_their_mean_size": 34.9}, "HISS against r²SCAN": {"on_each_member's_sign": {"agree": 5, "disagree": 1, "too_close_to_tell": 1}, "on_each_pair's_order": {"agree": 20, "disagree": 0, "too_close_to_tell": 1}, "mean_difference": -0.5, "mean_absolute_difference_as_percent_of_the_mean_size": 58.0, "mean_absolute_difference_in_changes_between_members_as_percent_of_their_mean_size": 14.3}, "HSE06, relaxed against r²SCAN": {"on_each_member's_sign": {"agree": 6, "disagree": 0, "too_close_to_tell": 1}, "on_each_pair's_order": {"agree": 20, "disagree": 0, "too_close_to_tell": 1}, "mean_difference": -0.216, "mean_absolute_difference_as_percent_of_the_mean_size": 25.0, "mean_absolute_difference_in_changes_between_members_as_percent_of_their_mean_size": 7.8}}}, {"quantity": "the mean over sites of the formation energy at charge +1, in eV", "methods_and_checks": ["Plane-wave PAW DFT, in periodic amorphous cells of about 72 metal atoms that a learned potential quenched and r²SCAN relaxed. r²SCAN found the structures, and the hybrids are single points there. DD-PBE0 has 1/ε∞ of exact exchange, and HISS is a double range-separated hybrid. \"HSE06, relaxed\" is no single point, but has each structure converged again in HSE06. At each charge DFT relaxed starting structures about the site, and for a full shell that stayed there a learned potential proposed more. The lowest form at the site was taken, which needn't be the lowest in the cell. Where hops were searched, it then settled, step by step, into any lower minimum that it reaches with its electrons kept, either over less than 0.2 eV or, if that minimum is no hop away, by a way no higher than its lowest hop. Values are for the settled form unless they say otherwise. H was searched throughout one sphere, of radius 3.5 Å about an O, so its forms lie at different places. At +1 it's a hydroxyl. At −1 it was searched as H⁻ on metal, and separately as a hydroxyl beside two electrons that metals trap within 4.2 Å of the H, and a level takes the lower of those in each method unless it says otherwise. That second search mostly began by drawing two metals together as the O between them made way. It had no learned potential, hops or settling, so how fast its form arises is unknown, and charge 0 wasn't started from it. A formation energy has the Fermi level at the conduction edge, counts O from ½O₂ and H from ½H₂ at rest, and has Kumagai and Oba's correction for a charge's images. A level (q/q′) is the Fermi level at which those charges tie. Levels are counted from the same method's conduction edge in the perfect cell, with its atoms at rest, so a negative one is in the gap and a positive one in the band. A site that has no such form, as one that traps nothing, has no value. Two sites of a cell that give the same values, as where they lead to one form, count once. The methods share their sites, so they can agree on a difference that is only the sites' scatter, and the margin is only about one standard error of a difference. From each method's conduction edge, 29 levels lay on average 0.57 eV higher in r²SCAN than in the RPA with G₀W₀'s edge, and 0.40 higher in HSE06 (19 and 14% of G₀W₀'s gap). DD-PBE0's and HISS's differed from the RPA's by 2 and 5% of it (root mean squares), though their gaps are 17% wider. In a larger sample r²SCAN's offset from the RPA was about 60% greater in Ga₂O₃ than in In-rich films, and HSE06's 35% (from seven and eight levels), so both probably understate a fall in levels with Ga. Shallow forms may ionise in a larger cell, and are commonest in films with little Ga. We found no measured thermodynamic level or formation energy of this defect in an amorphous film, so those and their trends with composition are unchecked. r²SCAN and HSE06 make H a shallow donor in crystalline ZnO, In₂O₃ and β-Ga₂O₃, as H or muonium is observed to be, while DD-PBE0 and HISS put its (+1/−1) level 0.3 eV under β-Ga₂O₃'s conduction edge. In dense amorphous InGaZnO₄ each method makes the lowest H⁺ stabler than the lowest H⁻ up to the conduction edge, in all eight cells, and in HSE06 no neutral atom was stable at any of 58 sites, as measured carriers and muons imply. A hydroxyl beside two trapped electrons, which was searched after that check, is stabler than the cell's lowest H⁺ at the edge in one of them in DD-PBE0 and HISS, and in none in r²SCAN or HSE06. With no bar set, H⁻'s filled level there (at the 50 or so sites where it stood out from the valence band) was on average 27% shallower in HSE06 than a measured state that grows with H but may be OH's, and 3 to 6% deeper in HISS and DD-PBE0. Five of hydrogen's harmonic wavenumbers in crystalline ZnO and In₂O₃ were 5.3% from measured ones in r²SCAN (root mean square, with the stretches' anharmonicity taken out), which just misses our bar of 5%. HSE06's gap of amorphous InGaZnO₄ is 21% under measured ones, and DD-PBE0's and HISS's are 8 to 9% over."], "members": [{"member": "In:Ga:Zn = 1:0:0, cooled at 30 K/ps", "note": "Over 26 of 28 sites, with a standard error of about 0.05.", "r²SCAN": -1.55, "HSE06": -1.42, "DD-PBE0": -1.14, "HISS": -1.06, "HSE06, relaxed": -1.37}, {"member": "In:Ga:Zn = 3:1:0, cooled at 10 K/ps", "note": "Over 31 of 32 sites, with a standard error of about 0.04.", "r²SCAN": -1.11, "HSE06": -0.98, "DD-PBE0": -0.66, "HISS": -0.63, "HSE06, relaxed": -0.93}, {"member": "In:Ga:Zn = 2:1:0, cooled at 10 K/ps", "note": "Over 32 of 32 sites, with a standard error of about 0.04.", "r²SCAN": -1.11, "HSE06": -0.98, "DD-PBE0": -0.65, "HISS": -0.65, "HSE06, relaxed": -0.92}, {"member": "In:Ga:Zn = 1:1:0, cooled at 10 K/ps", "note": "Over 32 of 32 sites, with a standard error of about 0.04.", "r²SCAN": -0.91, "HSE06": -0.76, "DD-PBE0": -0.37, "HISS": -0.43, "HSE06, relaxed": -0.72}, {"member": "In:Ga:Zn = 1:2:0, cooled at 10 K/ps", "note": "Over 29 of 32 sites, with a standard error of about 0.05.", "r²SCAN": -0.69, "HSE06": -0.51, "DD-PBE0": -0.09, "HISS": -0.18, "HSE06, relaxed": -0.48}, {"member": "In:Ga:Zn = 1:5:0, cooled at 10 K/ps", "note": "Over 31 of 32 sites, with a standard error of about 0.05.", "r²SCAN": -0.4, "HSE06": -0.19, "DD-PBE0": 0.28, "HISS": 0.14, "HSE06, relaxed": -0.15}, {"member": "In:Ga:Zn = 0:1:0, cooled at 10 K/ps", "note": "Over 31 of 32 sites, with a standard error of about 0.04.", "r²SCAN": -0.06, "HSE06": 0.17, "DD-PBE0": 0.69, "HISS": 0.53, "HSE06, relaxed": 0.2}], "agreement": {"margin": 0.08, "all methods": {"on_each_member's_sign": {"agree": 5, "disagree": 1, "too_close_to_tell": 1}, "on_each_pair's_order": {"agree": 20, "disagree": 0, "too_close_to_tell": 1}}, "HSE06 against r²SCAN": {"on_each_member's_sign": {"agree": 6, "disagree": 0, "too_close_to_tell": 1}, "on_each_pair's_order": {"agree": 20, "disagree": 0, "too_close_to_tell": 1}, "mean_difference": 0.166, "mean_absolute_difference_as_percent_of_the_mean_size": 19.9, "mean_absolute_difference_in_changes_between_members_as_percent_of_their_mean_size": 8.1}, "DD-PBE0 against r²SCAN": {"on_each_member's_sign": {"agree": 5, "disagree": 1, "too_close_to_tell": 1}, "on_each_pair's_order": {"agree": 20, "disagree": 0, "too_close_to_tell": 1}, "mean_difference": 0.556, "mean_absolute_difference_as_percent_of_the_mean_size": 66.7, "mean_absolute_difference_in_changes_between_members_as_percent_of_their_mean_size": 25.7}, "HISS against r²SCAN": {"on_each_member's_sign": {"agree": 5, "disagree": 1, "too_close_to_tell": 1}, "on_each_pair's_order": {"agree": 20, "disagree": 0, "too_close_to_tell": 1}, "mean_difference": 0.507, "mean_absolute_difference_as_percent_of_the_mean_size": 60.9, "mean_absolute_difference_in_changes_between_members_as_percent_of_their_mean_size": 8.6}, "HSE06, relaxed against r²SCAN": {"on_each_member's_sign": {"agree": 6, "disagree": 0, "too_close_to_tell": 1}, "on_each_pair's_order": {"agree": 20, "disagree": 0, "too_close_to_tell": 1}, "mean_difference": 0.209, "mean_absolute_difference_as_percent_of_the_mean_size": 25.0, "mean_absolute_difference_in_changes_between_members_as_percent_of_their_mean_size": 6.3}}}, {"quantity": "the mean over sites of the formation energy at charge −1, in eV", "methods_and_checks": ["Plane-wave PAW DFT, in periodic amorphous cells of about 72 metal atoms that a learned potential quenched and r²SCAN relaxed. r²SCAN found the structures, and the hybrids are single points there. DD-PBE0 has 1/ε∞ of exact exchange, and HISS is a double range-separated hybrid. \"HSE06, relaxed\" is no single point, but has each structure converged again in HSE06. At each charge DFT relaxed starting structures about the site, and for a full shell that stayed there a learned potential proposed more. The lowest form at the site was taken, which needn't be the lowest in the cell. Where hops were searched, it then settled, step by step, into any lower minimum that it reaches with its electrons kept, either over less than 0.2 eV or, if that minimum is no hop away, by a way no higher than its lowest hop. Values are for the settled form unless they say otherwise. H was searched throughout one sphere, of radius 3.5 Å about an O, so its forms lie at different places. At +1 it's a hydroxyl. At −1 it was searched as H⁻ on metal, and separately as a hydroxyl beside two electrons that metals trap within 4.2 Å of the H, and a level takes the lower of those in each method unless it says otherwise. That second search mostly began by drawing two metals together as the O between them made way. It had no learned potential, hops or settling, so how fast its form arises is unknown, and charge 0 wasn't started from it. A formation energy has the Fermi level at the conduction edge, counts O from ½O₂ and H from ½H₂ at rest, and has Kumagai and Oba's correction for a charge's images. A level (q/q′) is the Fermi level at which those charges tie. Levels are counted from the same method's conduction edge in the perfect cell, with its atoms at rest, so a negative one is in the gap and a positive one in the band. A site that has no such form, as one that traps nothing, has no value. Two sites of a cell that give the same values, as where they lead to one form, count once. The methods share their sites, so they can agree on a difference that is only the sites' scatter, and the margin is only about one standard error of a difference. From each method's conduction edge, 29 levels lay on average 0.57 eV higher in r²SCAN than in the RPA with G₀W₀'s edge, and 0.40 higher in HSE06 (19 and 14% of G₀W₀'s gap). DD-PBE0's and HISS's differed from the RPA's by 2 and 5% of it (root mean squares), though their gaps are 17% wider. In a larger sample r²SCAN's offset from the RPA was about 60% greater in Ga₂O₃ than in In-rich films, and HSE06's 35% (from seven and eight levels), so both probably understate a fall in levels with Ga. Shallow forms may ionise in a larger cell, and are commonest in films with little Ga. We found no measured thermodynamic level or formation energy of this defect in an amorphous film, so those and their trends with composition are unchecked. r²SCAN and HSE06 make H a shallow donor in crystalline ZnO, In₂O₃ and β-Ga₂O₃, as H or muonium is observed to be, while DD-PBE0 and HISS put its (+1/−1) level 0.3 eV under β-Ga₂O₃'s conduction edge. In dense amorphous InGaZnO₄ each method makes the lowest H⁺ stabler than the lowest H⁻ up to the conduction edge, in all eight cells, and in HSE06 no neutral atom was stable at any of 58 sites, as measured carriers and muons imply. A hydroxyl beside two trapped electrons, which was searched after that check, is stabler than the cell's lowest H⁺ at the edge in one of them in DD-PBE0 and HISS, and in none in r²SCAN or HSE06. With no bar set, H⁻'s filled level there (at the 50 or so sites where it stood out from the valence band) was on average 27% shallower in HSE06 than a measured state that grows with H but may be OH's, and 3 to 6% deeper in HISS and DD-PBE0. Five of hydrogen's harmonic wavenumbers in crystalline ZnO and In₂O₃ were 5.3% from measured ones in r²SCAN (root mean square, with the stretches' anharmonicity taken out), which just misses our bar of 5%. HSE06's gap of amorphous InGaZnO₄ is 21% under measured ones, and DD-PBE0's and HISS's are 8 to 9% over."], "members": [{"member": "In:Ga:Zn = 1:0:0, cooled at 30 K/ps", "note": "Over 25 of 28 sites, with a standard error of about 0.10. At 17 of those 25 sites it rests on a form that is shallow in r²SCAN, with a filled level over the conduction edge or within 0.3 eV of it, and half or more of such forms ionised in a larger cell.", "r²SCAN": 0.94, "HSE06": 0.82, "DD-PBE0": 0.54, "HISS": 0.57, "HSE06, relaxed": 0.77}, {"member": "In:Ga:Zn = 3:1:0, cooled at 10 K/ps", "note": "Over 30 of 32 sites, with a standard error of about 0.08. At 15 of those 30 sites it rests on a form that is shallow in r²SCAN, with a filled level over the conduction edge or within 0.3 eV of it, and half or more of such forms ionised in a larger cell.", "r²SCAN": 1.15, "HSE06": 0.96, "DD-PBE0": 0.65, "HISS": 0.64, "HSE06, relaxed": 0.91}, {"member": "In:Ga:Zn = 2:1:0, cooled at 10 K/ps", "note": "Over 31 of 32 sites, with a standard error of about 0.07. At 11 of those 31 sites it rests on a form that is shallow in r²SCAN, with a filled level over the conduction edge or within 0.3 eV of it, and half or more of such forms ionised in a larger cell.", "r²SCAN": 1.15, "HSE06": 0.96, "DD-PBE0": 0.62, "HISS": 0.58, "HSE06, relaxed": 0.92}, {"member": "In:Ga:Zn = 1:1:0, cooled at 10 K/ps", "note": "Over 30 of 32 sites, with a standard error of about 0.07. At 9 of those 30 sites it rests on a form that is shallow in r²SCAN, with a filled level over the conduction edge or within 0.3 eV of it, and half or more of such forms ionised in a larger cell.", "r²SCAN": 0.89, "HSE06": 0.72, "DD-PBE0": 0.34, "HISS": 0.48, "HSE06, relaxed": 0.68}, {"member": "In:Ga:Zn = 1:2:0, cooled at 10 K/ps", "note": "Over 31 of 32 sites, with a standard error of about 0.07. At 3 of those 31 sites it rests on a form that is shallow in r²SCAN, with a filled level over the conduction edge or within 0.3 eV of it, and half or more of such forms ionised in a larger cell.", "r²SCAN": 0.78, "HSE06": 0.59, "DD-PBE0": 0.17, "HISS": 0.31, "HSE06, relaxed": 0.55}, {"member": "In:Ga:Zn = 1:5:0, cooled at 10 K/ps", "note": "Over 31 of 32 sites, with a standard error of about 0.06.", "r²SCAN": 0.71, "HSE06": 0.5, "DD-PBE0": 0.03, "HISS": 0.22, "HSE06, relaxed": 0.47}, {"member": "In:Ga:Zn = 0:1:0, cooled at 10 K/ps", "note": "Over 30 of 32 sites, with a standard error of about 0.06.", "r²SCAN": 0.49, "HSE06": 0.26, "DD-PBE0": -0.27, "HISS": -0.11, "HSE06, relaxed": 0.24}], "agreement": {"margin": 0.14, "all methods": {"on_each_member's_sign": {"agree": 5, "disagree": 1, "too_close_to_tell": 1}, "on_each_pair's_order": {"agree": 14, "disagree": 0, "too_close_to_tell": 7}}, "HSE06 against r²SCAN": {"on_each_member's_sign": {"agree": 7, "disagree": 0}, "on_each_pair's_order": {"agree": 15, "disagree": 0, "too_close_to_tell": 6}, "mean_difference": -0.186, "mean_absolute_difference_as_percent_of_the_mean_size": 21.3, "mean_absolute_difference_in_changes_between_members_as_percent_of_their_mean_size": 13.6}, "DD-PBE0 against r²SCAN": {"on_each_member's_sign": {"agree": 5, "disagree": 1, "too_close_to_tell": 1}, "on_each_pair's_order": {"agree": 15, "disagree": 0, "too_close_to_tell": 6}, "mean_difference": -0.576, "mean_absolute_difference_as_percent_of_the_mean_size": 66.0, "mean_absolute_difference_in_changes_between_members_as_percent_of_their_mean_size": 50.3}, "HISS against r²SCAN": {"on_each_member's_sign": {"agree": 6, "disagree": 0, "too_close_to_tell": 1}, "on_each_pair's_order": {"agree": 14, "disagree": 0, "too_close_to_tell": 7}, "mean_difference": -0.489, "mean_absolute_difference_as_percent_of_the_mean_size": 56.0, "mean_absolute_difference_in_changes_between_members_as_percent_of_their_mean_size": 34.8}, "HSE06, relaxed against r²SCAN": {"on_each_member's_sign": {"agree": 7, "disagree": 0}, "on_each_pair's_order": {"agree": 16, "disagree": 0, "too_close_to_tell": 5}, "mean_difference": -0.224, "mean_absolute_difference_as_percent_of_the_mean_size": 25.7, "mean_absolute_difference_in_changes_between_members_as_percent_of_their_mean_size": 10.3}}}, {"quantity": "the mean over sites of the highest filled Kohn–Sham level with over 8% on H, where that is near or over the valence edge, at charge −1, from the conduction edge, in eV", "methods_and_checks": ["Plane-wave PAW DFT, in periodic amorphous cells of about 72 metal atoms that a learned potential quenched and r²SCAN relaxed. r²SCAN found the structures, and the hybrids are single points there. DD-PBE0 has 1/ε∞ of exact exchange, and HISS is a double range-separated hybrid. \"HSE06, relaxed\" is no single point, but has each structure converged again in HSE06. At each charge DFT relaxed starting structures about the site, and for a full shell that stayed there a learned potential proposed more. The lowest form at the site was taken, which needn't be the lowest in the cell. Where hops were searched, it then settled, step by step, into any lower minimum that it reaches with its electrons kept, either over less than 0.2 eV or, if that minimum is no hop away, by a way no higher than its lowest hop. Values are for the settled form unless they say otherwise. H was searched throughout one sphere, of radius 3.5 Å about an O, so its forms lie at different places. At +1 it's a hydroxyl. At −1 it was searched as H⁻ on metal, and separately as a hydroxyl beside two electrons that metals trap within 4.2 Å of the H, and a level takes the lower of those in each method unless it says otherwise. That second search mostly began by drawing two metals together as the O between them made way. It had no learned potential, hops or settling, so how fast its form arises is unknown, and charge 0 wasn't started from it. A formation energy has the Fermi level at the conduction edge, counts O from ½O₂ and H from ½H₂ at rest, and has Kumagai and Oba's correction for a charge's images. A level (q/q′) is the Fermi level at which those charges tie. Levels are counted from the same method's conduction edge in the perfect cell, with its atoms at rest, so a negative one is in the gap and a positive one in the band. A site that has no such form, as one that traps nothing, has no value. Two sites of a cell that give the same values, as where they lead to one form, count once. The methods share their sites, so they can agree on a difference that is only the sites' scatter, and the margin is only about one standard error of a difference. From each method's conduction edge, 29 levels lay on average 0.57 eV higher in r²SCAN than in the RPA with G₀W₀'s edge, and 0.40 higher in HSE06 (19 and 14% of G₀W₀'s gap). DD-PBE0's and HISS's differed from the RPA's by 2 and 5% of it (root mean squares), though their gaps are 17% wider. In a larger sample r²SCAN's offset from the RPA was about 60% greater in Ga₂O₃ than in In-rich films, and HSE06's 35% (from seven and eight levels), so both probably understate a fall in levels with Ga. Shallow forms may ionise in a larger cell, and are commonest in films with little Ga. We found no measured thermodynamic level or formation energy of this defect in an amorphous film, so those and their trends with composition are unchecked. r²SCAN and HSE06 make H a shallow donor in crystalline ZnO, In₂O₃ and β-Ga₂O₃, as H or muonium is observed to be, while DD-PBE0 and HISS put its (+1/−1) level 0.3 eV under β-Ga₂O₃'s conduction edge. In dense amorphous InGaZnO₄ each method makes the lowest H⁺ stabler than the lowest H⁻ up to the conduction edge, in all eight cells, and in HSE06 no neutral atom was stable at any of 58 sites, as measured carriers and muons imply. A hydroxyl beside two trapped electrons, which was searched after that check, is stabler than the cell's lowest H⁺ at the edge in one of them in DD-PBE0 and HISS, and in none in r²SCAN or HSE06. With no bar set, H⁻'s filled level there (at the 50 or so sites where it stood out from the valence band) was on average 27% shallower in HSE06 than a measured state that grows with H but may be OH's, and 3 to 6% deeper in HISS and DD-PBE0. Five of hydrogen's harmonic wavenumbers in crystalline ZnO and In₂O₃ were 5.3% from measured ones in r²SCAN (root mean square, with the stretches' anharmonicity taken out), which just misses our bar of 5%. HSE06's gap of amorphous InGaZnO₄ is 21% under measured ones, and DD-PBE0's and HISS's are 8 to 9% over."], "members": [{"member": "In:Ga:Zn = 1:0:0, cooled at 30 K/ps", "note": "Over 22 of 28 sites, with a standard error of about 0.03. It leaves out any site whose level is buried in the valence band in one of these methods, and so may be too shallow.", "r²SCAN": -0.79, "HSE06": -1.55, "DD-PBE0": -2.17, "HISS": -2.33, "HSE06, relaxed": -1.61}, {"member": "In:Ga:Zn = 3:1:0, cooled at 10 K/ps", "note": "Over 26 of 32 sites, with a standard error of about 0.05. It leaves out any site whose level is buried in the valence band in one of these methods, and so may be too shallow. At 1 of those 26 sites it rests on a form that is shallow in r²SCAN, with a filled level over the conduction edge or within 0.3 eV of it, and half or more of such forms ionised in a larger cell.", "r²SCAN": -0.89, "HSE06": -1.69, "DD-PBE0": -2.41, "HISS": -2.48, "HSE06, relaxed": -1.76}, {"member": "In:Ga:Zn = 2:1:0, cooled at 10 K/ps", "note": "Over 24 of 32 sites, with a standard error of about 0.03. It leaves out any site whose level is buried in the valence band in one of these methods, and so may be too shallow.", "r²SCAN": -1.08, "HSE06": -1.92, "DD-PBE0": -2.68, "HISS": -2.75, "HSE06, relaxed": -1.98}, {"member": "In:Ga:Zn = 1:1:0, cooled at 10 K/ps", "note": "Over 27 of 32 sites, with a standard error of about 0.04. It leaves out any site whose level is buried in the valence band in one of these methods, and so may be too shallow.", "r²SCAN": -1.3, "HSE06": -2.17, "DD-PBE0": -3.08, "HISS": -3.0, "HSE06, relaxed": -2.21}, {"member": "In:Ga:Zn = 1:2:0, cooled at 10 K/ps", "note": "Over 27 of 32 sites, with a standard error of about 0.04. It leaves out any site whose level is buried in the valence band in one of these methods, and so may be too shallow.", "r²SCAN": -1.53, "HSE06": -2.43, "DD-PBE0": -3.44, "HISS": -3.29, "HSE06, relaxed": -2.46}, {"member": "In:Ga:Zn = 1:5:0, cooled at 10 K/ps", "note": "Over 25 of 32 sites, with a standard error of about 0.04. It leaves out any site whose level is buried in the valence band in one of these methods, and so may be too shallow.", "r²SCAN": -1.74, "HSE06": -2.69, "DD-PBE0": -3.83, "HISS": -3.56, "HSE06, relaxed": -2.7}, {"member": "In:Ga:Zn = 0:1:0, cooled at 10 K/ps", "note": "Over 27 of 32 sites, with a standard error of about 0.05. It leaves out any site whose level is buried in the valence band in one of these methods, and so may be too shallow.", "HSE06": -2.99, "DD-PBE0": -4.23, "HISS": -3.9, "HSE06, relaxed": -3.01}], "agreement": {"margin": 0.07, "all methods": {"on_each_member's_sign": {"agree": 7, "disagree": 0}, "on_each_pair's_order": {"agree": 21, "disagree": 0}}, "DD-PBE0 against HSE06": {"on_each_member's_sign": {"agree": 7, "disagree": 0}, "on_each_pair's_order": {"agree": 21, "disagree": 0}, "mean_difference": -0.914, "mean_absolute_difference_as_percent_of_the_mean_size": 41.5, "mean_absolute_difference_in_changes_between_members_as_percent_of_their_mean_size": 43.2}, "HISS against HSE06": {"on_each_member's_sign": {"agree": 7, "disagree": 0}, "on_each_pair's_order": {"agree": 21, "disagree": 0}, "mean_difference": -0.839, "mean_absolute_difference_as_percent_of_the_mean_size": 38.0, "mean_absolute_difference_in_changes_between_members_as_percent_of_their_mean_size": 8.5}, "HSE06, relaxed against HSE06": {"on_each_member's_sign": {"agree": 7, "disagree": 0}, "on_each_pair's_order": {"agree": 21, "disagree": 0}, "mean_difference": -0.0414, "mean_absolute_difference_as_percent_of_the_mean_size": 1.9, "mean_absolute_difference_in_changes_between_members_as_percent_of_their_mean_size": 4.2}, "r²SCAN against HSE06": {"on_each_member's_sign": {"agree": 6, "disagree": 0}, "on_each_pair's_order": {"agree": 15, "disagree": 0}, "mean_difference": 0.853, "mean_absolute_difference_as_percent_of_the_mean_size": 41.1, "mean_absolute_difference_in_changes_between_members_as_percent_of_their_mean_size": 15.7}}}, {"quantity": "the mean over sites of the trapped electrons' Kohn–Sham level, where it's the highest filled one, at charge −1, from the conduction edge, in eV", "methods_and_checks": ["Plane-wave PAW DFT, in periodic amorphous cells of about 72 metal atoms that a learned potential quenched and r²SCAN relaxed. r²SCAN found the structures, and the hybrids are single points there. DD-PBE0 has 1/ε∞ of exact exchange, and HISS is a double range-separated hybrid. \"HSE06, relaxed\" is no single point, but has each structure converged again in HSE06. At each charge DFT relaxed starting structures about the site, and for a full shell that stayed there a learned potential proposed more. The lowest form at the site was taken, which needn't be the lowest in the cell. Where hops were searched, it then settled, step by step, into any lower minimum that it reaches with its electrons kept, either over less than 0.2 eV or, if that minimum is no hop away, by a way no higher than its lowest hop. Values are for the settled form unless they say otherwise. H was searched throughout one sphere, of radius 3.5 Å about an O, so its forms lie at different places. At +1 it's a hydroxyl. At −1 it was searched as H⁻ on metal, and separately as a hydroxyl beside two electrons that metals trap within 4.2 Å of the H, and a level takes the lower of those in each method unless it says otherwise. That second search mostly began by drawing two metals together as the O between them made way. It had no learned potential, hops or settling, so how fast its form arises is unknown, and charge 0 wasn't started from it. A formation energy has the Fermi level at the conduction edge, counts O from ½O₂ and H from ½H₂ at rest, and has Kumagai and Oba's correction for a charge's images. A level (q/q′) is the Fermi level at which those charges tie. Levels are counted from the same method's conduction edge in the perfect cell, with its atoms at rest, so a negative one is in the gap and a positive one in the band. A site that has no such form, as one that traps nothing, has no value. Two sites of a cell that give the same values, as where they lead to one form, count once. The methods share their sites, so they can agree on a difference that is only the sites' scatter, and the margin is only about one standard error of a difference. From each method's conduction edge, 29 levels lay on average 0.57 eV higher in r²SCAN than in the RPA with G₀W₀'s edge, and 0.40 higher in HSE06 (19 and 14% of G₀W₀'s gap). DD-PBE0's and HISS's differed from the RPA's by 2 and 5% of it (root mean squares), though their gaps are 17% wider. In a larger sample r²SCAN's offset from the RPA was about 60% greater in Ga₂O₃ than in In-rich films, and HSE06's 35% (from seven and eight levels), so both probably understate a fall in levels with Ga. Shallow forms may ionise in a larger cell, and are commonest in films with little Ga. We found no measured thermodynamic level or formation energy of this defect in an amorphous film, so those and their trends with composition are unchecked. r²SCAN and HSE06 make H a shallow donor in crystalline ZnO, In₂O₃ and β-Ga₂O₃, as H or muonium is observed to be, while DD-PBE0 and HISS put its (+1/−1) level 0.3 eV under β-Ga₂O₃'s conduction edge. In dense amorphous InGaZnO₄ each method makes the lowest H⁺ stabler than the lowest H⁻ up to the conduction edge, in all eight cells, and in HSE06 no neutral atom was stable at any of 58 sites, as measured carriers and muons imply. A hydroxyl beside two trapped electrons, which was searched after that check, is stabler than the cell's lowest H⁺ at the edge in one of them in DD-PBE0 and HISS, and in none in r²SCAN or HSE06. With no bar set, H⁻'s filled level there (at the 50 or so sites where it stood out from the valence band) was on average 27% shallower in HSE06 than a measured state that grows with H but may be OH's, and 3 to 6% deeper in HISS and DD-PBE0. Five of hydrogen's harmonic wavenumbers in crystalline ZnO and In₂O₃ were 5.3% from measured ones in r²SCAN (root mean square, with the stretches' anharmonicity taken out), which just misses our bar of 5%. HSE06's gap of amorphous InGaZnO₄ is 21% under measured ones, and DD-PBE0's and HISS's are 8 to 9% over."], "members": [{"member": "In:Ga:Zn = 1:0:0, cooled at 30 K/ps", "note": "Over 25 of 28 sites, with a standard error of about 0.07. It leaves out any site whose level is buried in the valence band in one of these methods, and so may be too shallow. At 19 of those 25 sites it rests on a form that is shallow in r²SCAN, with a filled level over the conduction edge or within 0.3 eV of it, and half or more of such forms ionised in a larger cell.", "r²SCAN": -0.06, "HSE06": -0.5, "DD-PBE0": -1.09, "HISS": -0.94, "HSE06, relaxed": -0.67}, {"member": "In:Ga:Zn = 3:1:0, cooled at 10 K/ps", "note": "Over 29 of 32 sites, with a standard error of about 0.07. It leaves out any site whose level is buried in the valence band in one of these methods, and so may be too shallow. At 18 of those 29 sites it rests on a form that is shallow in r²SCAN, with a filled level over the conduction edge or within 0.3 eV of it, and half or more of such forms ionised in a larger cell.", "r²SCAN": -0.16, "HSE06": -0.64, "DD-PBE0": -1.32, "HISS": -1.11, "HSE06, relaxed": -0.83}, {"member": "In:Ga:Zn = 2:1:0, cooled at 10 K/ps", "note": "Over 30 of 32 sites, with a standard error of about 0.06. It leaves out any site whose level is buried in the valence band in one of these methods, and so may be too shallow. At 17 of those 30 sites it rests on a form that is shallow in r²SCAN, with a filled level over the conduction edge or within 0.3 eV of it, and half or more of such forms ionised in a larger cell.", "r²SCAN": -0.23, "HSE06": -0.73, "DD-PBE0": -1.43, "HISS": -1.21, "HSE06, relaxed": -0.9}, {"member": "In:Ga:Zn = 1:1:0, cooled at 10 K/ps", "note": "Over 30 of 32 sites, with a standard error of about 0.08. It leaves out any site whose level is buried in the valence band in one of these methods, and so may be too shallow. At 11 of those 30 sites it rests on a form that is shallow in r²SCAN, with a filled level over the conduction edge or within 0.3 eV of it, and half or more of such forms ionised in a larger cell.", "r²SCAN": -0.46, "HSE06": -1.02, "DD-PBE0": -1.86, "HISS": -1.54, "HSE06, relaxed": -1.14}, {"member": "In:Ga:Zn = 1:2:0, cooled at 10 K/ps", "note": "Over 30 of 32 sites, with a standard error of about 0.07. It leaves out any site whose level is buried in the valence band in one of these methods, and so may be too shallow. At 4 of those 30 sites it rests on a form that is shallow in r²SCAN, with a filled level over the conduction edge or within 0.3 eV of it, and half or more of such forms ionised in a larger cell.", "r²SCAN": -0.64, "HSE06": -1.25, "DD-PBE0": -2.17, "HISS": -1.8, "HSE06, relaxed": -1.34}, {"member": "In:Ga:Zn = 1:5:0, cooled at 10 K/ps", "note": "Over 29 of 32 sites, with a standard error of about 0.06. It leaves out any site whose level is buried in the valence band in one of these methods, and so may be too shallow.", "r²SCAN": -0.97, "HSE06": -1.67, "DD-PBE0": -2.72, "HISS": -2.29, "HSE06, relaxed": -1.72}, {"member": "In:Ga:Zn = 0:1:0, cooled at 10 K/ps", "note": "Over 29 of 32 sites, with a standard error of about 0.07. It leaves out any site whose level is buried in the valence band in one of these methods, and so may be too shallow.", "r²SCAN": -1.39, "HSE06": -2.15, "DD-PBE0": -3.31, "HISS": -2.86, "HSE06, relaxed": -2.17}], "agreement": {"margin": 0.11, "all methods": {"on_each_member's_sign": {"agree": 6, "disagree": 0, "too_close_to_tell": 1}, "on_each_pair's_order": {"agree": 19, "disagree": 0, "too_close_to_tell": 2}}, "HSE06 against r²SCAN": {"on_each_member's_sign": {"agree": 6, "disagree": 0, "too_close_to_tell": 1}, "on_each_pair's_order": {"agree": 19, "disagree": 0, "too_close_to_tell": 2}, "mean_difference": -0.579, "mean_absolute_difference_as_percent_of_the_mean_size": 103.6, "mean_absolute_difference_in_changes_between_members_as_percent_of_their_mean_size": 25.1}, "DD-PBE0 against r²SCAN": {"on_each_member's_sign": {"agree": 6, "disagree": 0, "too_close_to_tell": 1}, "on_each_pair's_order": {"agree": 19, "disagree": 0, "too_close_to_tell": 2}, "mean_difference": -1.43, "mean_absolute_difference_as_percent_of_the_mean_size": 255.5, "mean_absolute_difference_in_changes_between_members_as_percent_of_their_mean_size": 69.4}, "HISS against r²SCAN": {"on_each_member's_sign": {"agree": 6, "disagree": 0, "too_close_to_tell": 1}, "on_each_pair's_order": {"agree": 19, "disagree": 0, "too_close_to_tell": 2}, "mean_difference": -1.12, "mean_absolute_difference_as_percent_of_the_mean_size": 200.5, "mean_absolute_difference_in_changes_between_members_as_percent_of_their_mean_size": 44.7}, "HSE06, relaxed against r²SCAN": {"on_each_member's_sign": {"agree": 6, "disagree": 0, "too_close_to_tell": 1}, "on_each_pair's_order": {"agree": 19, "disagree": 0, "too_close_to_tell": 2}, "mean_difference": -0.694, "mean_absolute_difference_as_percent_of_the_mean_size": 124.3, "mean_absolute_difference_in_changes_between_members_as_percent_of_their_mean_size": 11.6}}}, {"quantity": "the mean over sites of the level (+1/−1) from the conduction edge with H⁻ alone at −1, in eV", "methods_and_checks": ["Plane-wave PAW DFT, in periodic amorphous cells of about 72 metal atoms that a learned potential quenched and r²SCAN relaxed. r²SCAN found the structures, and the hybrids are single points there. DD-PBE0 has 1/ε∞ of exact exchange, and HISS is a double range-separated hybrid. \"HSE06, relaxed\" is no single point, but has each structure converged again in HSE06. At each charge DFT relaxed starting structures about the site, and for a full shell that stayed there a learned potential proposed more. The lowest form at the site was taken, which needn't be the lowest in the cell. Where hops were searched, it then settled, step by step, into any lower minimum that it reaches with its electrons kept, either over less than 0.2 eV or, if that minimum is no hop away, by a way no higher than its lowest hop. Values are for the settled form unless they say otherwise. H was searched throughout one sphere, of radius 3.5 Å about an O, so its forms lie at different places. At +1 it's a hydroxyl. At −1 it was searched as H⁻ on metal, and separately as a hydroxyl beside two electrons that metals trap within 4.2 Å of the H, and a level takes the lower of those in each method unless it says otherwise. That second search mostly began by drawing two metals together as the O between them made way. It had no learned potential, hops or settling, so how fast its form arises is unknown, and charge 0 wasn't started from it. A formation energy has the Fermi level at the conduction edge, counts O from ½O₂ and H from ½H₂ at rest, and has Kumagai and Oba's correction for a charge's images. A level (q/q′) is the Fermi level at which those charges tie. Levels are counted from the same method's conduction edge in the perfect cell, with its atoms at rest, so a negative one is in the gap and a positive one in the band. A site that has no such form, as one that traps nothing, has no value. Two sites of a cell that give the same values, as where they lead to one form, count once. The methods share their sites, so they can agree on a difference that is only the sites' scatter, and the margin is only about one standard error of a difference. From each method's conduction edge, 29 levels lay on average 0.57 eV higher in r²SCAN than in the RPA with G₀W₀'s edge, and 0.40 higher in HSE06 (19 and 14% of G₀W₀'s gap). DD-PBE0's and HISS's differed from the RPA's by 2 and 5% of it (root mean squares), though their gaps are 17% wider. In a larger sample r²SCAN's offset from the RPA was about 60% greater in Ga₂O₃ than in In-rich films, and HSE06's 35% (from seven and eight levels), so both probably understate a fall in levels with Ga. Shallow forms may ionise in a larger cell, and are commonest in films with little Ga. We found no measured thermodynamic level or formation energy of this defect in an amorphous film, so those and their trends with composition are unchecked. r²SCAN and HSE06 make H a shallow donor in crystalline ZnO, In₂O₃ and β-Ga₂O₃, as H or muonium is observed to be, while DD-PBE0 and HISS put its (+1/−1) level 0.3 eV under β-Ga₂O₃'s conduction edge. In dense amorphous InGaZnO₄ each method makes the lowest H⁺ stabler than the lowest H⁻ up to the conduction edge, in all eight cells, and in HSE06 no neutral atom was stable at any of 58 sites, as measured carriers and muons imply. A hydroxyl beside two trapped electrons, which was searched after that check, is stabler than the cell's lowest H⁺ at the edge in one of them in DD-PBE0 and HISS, and in none in r²SCAN or HSE06. With no bar set, H⁻'s filled level there (at the 50 or so sites where it stood out from the valence band) was on average 27% shallower in HSE06 than a measured state that grows with H but may be OH's, and 3 to 6% deeper in HISS and DD-PBE0. Five of hydrogen's harmonic wavenumbers in crystalline ZnO and In₂O₃ were 5.3% from measured ones in r²SCAN (root mean square, with the stretches' anharmonicity taken out), which just misses our bar of 5%. HSE06's gap of amorphous InGaZnO₄ is 21% under measured ones, and DD-PBE0's and HISS's are 8 to 9% over."], "members": [{"member": "In:Ga:Zn = 1:0:0, cooled at 30 K/ps", "note": "Over 25 of 28 sites, with a standard error of about 0.04.", "r²SCAN": 1.58, "HSE06": 1.46, "DD-PBE0": 1.18, "HISS": 1.07, "HSE06, relaxed": 1.42}, {"member": "In:Ga:Zn = 3:1:0, cooled at 10 K/ps", "note": "Over 30 of 32 sites, with a standard error of about 0.04. At 1 of those 30 sites it rests on a form that is shallow in r²SCAN, with a filled level over the conduction edge or within 0.3 eV of it, and half or more of such forms ionised in a larger cell.", "r²SCAN": 1.4, "HSE06": 1.26, "DD-PBE0": 0.94, "HISS": 0.88, "HSE06, relaxed": 1.22}, {"member": "In:Ga:Zn = 2:1:0, cooled at 10 K/ps", "note": "Over 30 of 32 sites, with a standard error of about 0.04.", "r²SCAN": 1.3, "HSE06": 1.17, "DD-PBE0": 0.83, "HISS": 0.78, "HSE06, relaxed": 1.13}, {"member": "In:Ga:Zn = 1:1:0, cooled at 10 K/ps", "note": "Over 32 of 32 sites, with a standard error of about 0.03.", "r²SCAN": 1.11, "HSE06": 0.97, "DD-PBE0": 0.57, "HISS": 0.61, "HSE06, relaxed": 0.93}, {"member": "In:Ga:Zn = 1:2:0, cooled at 10 K/ps", "note": "Over 31 of 32 sites, with a standard error of about 0.04.", "r²SCAN": 0.9, "HSE06": 0.74, "DD-PBE0": 0.31, "HISS": 0.38, "HSE06, relaxed": 0.71}, {"member": "In:Ga:Zn = 1:5:0, cooled at 10 K/ps", "note": "Over 32 of 32 sites, with a standard error of about 0.03.", "r²SCAN": 0.7, "HSE06": 0.51, "DD-PBE0": 0.03, "HISS": 0.17, "HSE06, relaxed": 0.48}, {"member": "In:Ga:Zn = 0:1:0, cooled at 10 K/ps", "note": "Over 31 of 32 sites, with a standard error of about 0.04.", "r²SCAN": 0.4, "HSE06": 0.18, "DD-PBE0": -0.36, "HISS": -0.21, "HSE06, relaxed": 0.15}], "agreement": {"margin": 0.06, "all methods": {"on_each_member's_sign": {"agree": 5, "disagree": 1, "too_close_to_tell": 1}, "on_each_pair's_order": {"agree": 21, "disagree": 0}}, "HSE06 against r²SCAN": {"on_each_member's_sign": {"agree": 7, "disagree": 0}, "on_each_pair's_order": {"agree": 21, "disagree": 0}, "mean_difference": -0.157, "mean_absolute_difference_as_percent_of_the_mean_size": 14.9, "mean_absolute_difference_in_changes_between_members_as_percent_of_their_mean_size": 8.2}, "DD-PBE0 against r²SCAN": {"on_each_member's_sign": {"agree": 5, "disagree": 1, "too_close_to_tell": 1}, "on_each_pair's_order": {"agree": 21, "disagree": 0}, "mean_difference": -0.556, "mean_absolute_difference_as_percent_of_the_mean_size": 52.6, "mean_absolute_difference_in_changes_between_members_as_percent_of_their_mean_size": 30.3}, "HISS against r²SCAN": {"on_each_member's_sign": {"agree": 6, "disagree": 1}, "on_each_pair's_order": {"agree": 21, "disagree": 0}, "mean_difference": -0.53, "mean_absolute_difference_as_percent_of_the_mean_size": 50.2, "mean_absolute_difference_in_changes_between_members_as_percent_of_their_mean_size": 6.9}, "HSE06, relaxed against r²SCAN": {"on_each_member's_sign": {"agree": 7, "disagree": 0}, "on_each_pair's_order": {"agree": 21, "disagree": 0}, "mean_difference": -0.193, "mean_absolute_difference_as_percent_of_the_mean_size": 18.3, "mean_absolute_difference_in_changes_between_members_as_percent_of_their_mean_size": 7.1}}}, {"quantity": "the mean over sites of the formation energy at charge −1 with H⁻ alone, in eV", "methods_and_checks": ["Plane-wave PAW DFT, in periodic amorphous cells of about 72 metal atoms that a learned potential quenched and r²SCAN relaxed. r²SCAN found the structures, and the hybrids are single points there. DD-PBE0 has 1/ε∞ of exact exchange, and HISS is a double range-separated hybrid. \"HSE06, relaxed\" is no single point, but has each structure converged again in HSE06. At each charge DFT relaxed starting structures about the site, and for a full shell that stayed there a learned potential proposed more. The lowest form at the site was taken, which needn't be the lowest in the cell. Where hops were searched, it then settled, step by step, into any lower minimum that it reaches with its electrons kept, either over less than 0.2 eV or, if that minimum is no hop away, by a way no higher than its lowest hop. Values are for the settled form unless they say otherwise. H was searched throughout one sphere, of radius 3.5 Å about an O, so its forms lie at different places. At +1 it's a hydroxyl. At −1 it was searched as H⁻ on metal, and separately as a hydroxyl beside two electrons that metals trap within 4.2 Å of the H, and a level takes the lower of those in each method unless it says otherwise. That second search mostly began by drawing two metals together as the O between them made way. It had no learned potential, hops or settling, so how fast its form arises is unknown, and charge 0 wasn't started from it. A formation energy has the Fermi level at the conduction edge, counts O from ½O₂ and H from ½H₂ at rest, and has Kumagai and Oba's correction for a charge's images. A level (q/q′) is the Fermi level at which those charges tie. Levels are counted from the same method's conduction edge in the perfect cell, with its atoms at rest, so a negative one is in the gap and a positive one in the band. A site that has no such form, as one that traps nothing, has no value. Two sites of a cell that give the same values, as where they lead to one form, count once. The methods share their sites, so they can agree on a difference that is only the sites' scatter, and the margin is only about one standard error of a difference. From each method's conduction edge, 29 levels lay on average 0.57 eV higher in r²SCAN than in the RPA with G₀W₀'s edge, and 0.40 higher in HSE06 (19 and 14% of G₀W₀'s gap). DD-PBE0's and HISS's differed from the RPA's by 2 and 5% of it (root mean squares), though their gaps are 17% wider. In a larger sample r²SCAN's offset from the RPA was about 60% greater in Ga₂O₃ than in In-rich films, and HSE06's 35% (from seven and eight levels), so both probably understate a fall in levels with Ga. Shallow forms may ionise in a larger cell, and are commonest in films with little Ga. We found no measured thermodynamic level or formation energy of this defect in an amorphous film, so those and their trends with composition are unchecked. r²SCAN and HSE06 make H a shallow donor in crystalline ZnO, In₂O₃ and β-Ga₂O₃, as H or muonium is observed to be, while DD-PBE0 and HISS put its (+1/−1) level 0.3 eV under β-Ga₂O₃'s conduction edge. In dense amorphous InGaZnO₄ each method makes the lowest H⁺ stabler than the lowest H⁻ up to the conduction edge, in all eight cells, and in HSE06 no neutral atom was stable at any of 58 sites, as measured carriers and muons imply. A hydroxyl beside two trapped electrons, which was searched after that check, is stabler than the cell's lowest H⁺ at the edge in one of them in DD-PBE0 and HISS, and in none in r²SCAN or HSE06. With no bar set, H⁻'s filled level there (at the 50 or so sites where it stood out from the valence band) was on average 27% shallower in HSE06 than a measured state that grows with H but may be OH's, and 3 to 6% deeper in HISS and DD-PBE0. Five of hydrogen's harmonic wavenumbers in crystalline ZnO and In₂O₃ were 5.3% from measured ones in r²SCAN (root mean square, with the stretches' anharmonicity taken out), which just misses our bar of 5%. HSE06's gap of amorphous InGaZnO₄ is 21% under measured ones, and DD-PBE0's and HISS's are 8 to 9% over."], "members": [{"member": "In:Ga:Zn = 1:0:0, cooled at 30 K/ps", "note": "Over 26 of 28 sites, with a standard error of about 0.06.", "r²SCAN": 1.63, "HSE06": 1.51, "DD-PBE0": 1.23, "HISS": 1.1, "HSE06, relaxed": 1.48}, {"member": "In:Ga:Zn = 3:1:0, cooled at 10 K/ps", "note": "Over 30 of 32 sites, with a standard error of about 0.06. At 1 of those 30 sites it rests on a form that is shallow in r²SCAN, with a filled level over the conduction edge or within 0.3 eV of it, and half or more of such forms ionised in a larger cell.", "r²SCAN": 1.67, "HSE06": 1.54, "DD-PBE0": 1.21, "HISS": 1.12, "HSE06, relaxed": 1.5}, {"member": "In:Ga:Zn = 2:1:0, cooled at 10 K/ps", "note": "Over 30 of 32 sites, with a standard error of about 0.06.", "r²SCAN": 1.5, "HSE06": 1.35, "DD-PBE0": 1.0, "HISS": 0.9, "HSE06, relaxed": 1.33}, {"member": "In:Ga:Zn = 1:1:0, cooled at 10 K/ps", "note": "Over 32 of 32 sites, with a standard error of about 0.04.", "r²SCAN": 1.31, "HSE06": 1.18, "DD-PBE0": 0.77, "HISS": 0.8, "HSE06, relaxed": 1.14}, {"member": "In:Ga:Zn = 1:2:0, cooled at 10 K/ps", "note": "Over 31 of 32 sites, with a standard error of about 0.05.", "r²SCAN": 1.11, "HSE06": 0.98, "DD-PBE0": 0.53, "HISS": 0.59, "HSE06, relaxed": 0.94}, {"member": "In:Ga:Zn = 1:5:0, cooled at 10 K/ps", "note": "Over 32 of 32 sites, with a standard error of about 0.05.", "r²SCAN": 0.98, "HSE06": 0.82, "DD-PBE0": 0.32, "HISS": 0.46, "HSE06, relaxed": 0.79}, {"member": "In:Ga:Zn = 0:1:0, cooled at 10 K/ps", "note": "Over 31 of 32 sites, with a standard error of about 0.07.", "r²SCAN": 0.74, "HSE06": 0.54, "DD-PBE0": -0.02, "HISS": 0.11, "HSE06, relaxed": 0.51}], "agreement": {"margin": 0.09, "all methods": {"on_each_member's_sign": {"agree": 6, "disagree": 0, "too_close_to_tell": 1}, "on_each_pair's_order": {"agree": 20, "disagree": 0, "too_close_to_tell": 1}}, "HSE06 against r²SCAN": {"on_each_member's_sign": {"agree": 7, "disagree": 0}, "on_each_pair's_order": {"agree": 20, "disagree": 0, "too_close_to_tell": 1}, "mean_difference": -0.146, "mean_absolute_difference_as_percent_of_the_mean_size": 11.4, "mean_absolute_difference_in_changes_between_members_as_percent_of_their_mean_size": 7.1}, "DD-PBE0 against r²SCAN": {"on_each_member's_sign": {"agree": 6, "disagree": 0, "too_close_to_tell": 1}, "on_each_pair's_order": {"agree": 20, "disagree": 0, "too_close_to_tell": 1}, "mean_difference": -0.557, "mean_absolute_difference_as_percent_of_the_mean_size": 43.6, "mean_absolute_difference_in_changes_between_members_as_percent_of_their_mean_size": 34.8}, "HISS against r²SCAN": {"on_each_member's_sign": {"agree": 7, "disagree": 0}, "on_each_pair's_order": {"agree": 20, "disagree": 0, "too_close_to_tell": 1}, "mean_difference": -0.551, "mean_absolute_difference_as_percent_of_the_mean_size": 43.2, "mean_absolute_difference_in_changes_between_members_as_percent_of_their_mean_size": 12.3}, "HSE06, relaxed against r²SCAN": {"on_each_member's_sign": {"agree": 7, "disagree": 0}, "on_each_pair's_order": {"agree": 20, "disagree": 0, "too_close_to_tell": 1}, "mean_difference": -0.179, "mean_absolute_difference_as_percent_of_the_mean_size": 14.0, "mean_absolute_difference_in_changes_between_members_as_percent_of_their_mean_size": 6.3}}}, {"quantity": "the mean over sites of the energy at charge −1 of the hydroxyl beside trapped electrons, over H⁻'s, in eV", "methods_and_checks": ["Plane-wave PAW DFT, in periodic amorphous cells of about 72 metal atoms that a learned potential quenched and r²SCAN relaxed. r²SCAN found the structures, and the hybrids are single points there. DD-PBE0 has 1/ε∞ of exact exchange, and HISS is a double range-separated hybrid. \"HSE06, relaxed\" is no single point, but has each structure converged again in HSE06. At each charge DFT relaxed starting structures about the site, and for a full shell that stayed there a learned potential proposed more. The lowest form at the site was taken, which needn't be the lowest in the cell. Where hops were searched, it then settled, step by step, into any lower minimum that it reaches with its electrons kept, either over less than 0.2 eV or, if that minimum is no hop away, by a way no higher than its lowest hop. Values are for the settled form unless they say otherwise. H was searched throughout one sphere, of radius 3.5 Å about an O, so its forms lie at different places. At +1 it's a hydroxyl. At −1 it was searched as H⁻ on metal, and separately as a hydroxyl beside two electrons that metals trap within 4.2 Å of the H, and a level takes the lower of those in each method unless it says otherwise. That second search mostly began by drawing two metals together as the O between them made way. It had no learned potential, hops or settling, so how fast its form arises is unknown, and charge 0 wasn't started from it. A formation energy has the Fermi level at the conduction edge, counts O from ½O₂ and H from ½H₂ at rest, and has Kumagai and Oba's correction for a charge's images. A level (q/q′) is the Fermi level at which those charges tie. Levels are counted from the same method's conduction edge in the perfect cell, with its atoms at rest, so a negative one is in the gap and a positive one in the band. A site that has no such form, as one that traps nothing, has no value. Two sites of a cell that give the same values, as where they lead to one form, count once. The methods share their sites, so they can agree on a difference that is only the sites' scatter, and the margin is only about one standard error of a difference. From each method's conduction edge, 29 levels lay on average 0.57 eV higher in r²SCAN than in the RPA with G₀W₀'s edge, and 0.40 higher in HSE06 (19 and 14% of G₀W₀'s gap). DD-PBE0's and HISS's differed from the RPA's by 2 and 5% of it (root mean squares), though their gaps are 17% wider. In a larger sample r²SCAN's offset from the RPA was about 60% greater in Ga₂O₃ than in In-rich films, and HSE06's 35% (from seven and eight levels), so both probably understate a fall in levels with Ga. Shallow forms may ionise in a larger cell, and are commonest in films with little Ga. We found no measured thermodynamic level or formation energy of this defect in an amorphous film, so those and their trends with composition are unchecked. r²SCAN and HSE06 make H a shallow donor in crystalline ZnO, In₂O₃ and β-Ga₂O₃, as H or muonium is observed to be, while DD-PBE0 and HISS put its (+1/−1) level 0.3 eV under β-Ga₂O₃'s conduction edge. In dense amorphous InGaZnO₄ each method makes the lowest H⁺ stabler than the lowest H⁻ up to the conduction edge, in all eight cells, and in HSE06 no neutral atom was stable at any of 58 sites, as measured carriers and muons imply. A hydroxyl beside two trapped electrons, which was searched after that check, is stabler than the cell's lowest H⁺ at the edge in one of them in DD-PBE0 and HISS, and in none in r²SCAN or HSE06. With no bar set, H⁻'s filled level there (at the 50 or so sites where it stood out from the valence band) was on average 27% shallower in HSE06 than a measured state that grows with H but may be OH's, and 3 to 6% deeper in HISS and DD-PBE0. Five of hydrogen's harmonic wavenumbers in crystalline ZnO and In₂O₃ were 5.3% from measured ones in r²SCAN (root mean square, with the stretches' anharmonicity taken out), which just misses our bar of 5%. HSE06's gap of amorphous InGaZnO₄ is 21% under measured ones, and DD-PBE0's and HISS's are 8 to 9% over."], "members": [{"member": "In:Ga:Zn = 1:0:0, cooled at 30 K/ps", "note": "Over 24 of 28 sites, with a standard error of about 0.10. At 18 of those 24 sites it rests on a form that is shallow in r²SCAN, with a filled level over the conduction edge or within 0.3 eV of it, and half or more of such forms ionised in a larger cell.", "r²SCAN": -0.66, "HSE06": -0.66, "DD-PBE0": -0.66, "HISS": -0.45, "HSE06, relaxed": -0.68}, {"member": "In:Ga:Zn = 3:1:0, cooled at 10 K/ps", "note": "Over 28 of 32 sites, with a standard error of about 0.12. At 17 of those 28 sites it rests on a form that is shallow in r²SCAN, with a filled level over the conduction edge or within 0.3 eV of it, and half or more of such forms ionised in a larger cell.", "r²SCAN": -0.5, "HSE06": -0.58, "DD-PBE0": -0.56, "HISS": -0.44, "HSE06, relaxed": -0.6}, {"member": "In:Ga:Zn = 2:1:0, cooled at 10 K/ps", "note": "Over 28 of 32 sites, with a standard error of about 0.10. At 16 of those 28 sites it rests on a form that is shallow in r²SCAN, with a filled level over the conduction edge or within 0.3 eV of it, and half or more of such forms ionised in a larger cell.", "r²SCAN": -0.28, "HSE06": -0.3, "DD-PBE0": -0.28, "HISS": -0.08, "HSE06, relaxed": -0.32}, {"member": "In:Ga:Zn = 1:1:0, cooled at 10 K/ps", "note": "Over 30 of 32 sites, with a standard error of about 0.07. At 11 of those 30 sites it rests on a form that is shallow in r²SCAN, with a filled level over the conduction edge or within 0.3 eV of it, and half or more of such forms ionised in a larger cell.", "r²SCAN": -0.39, "HSE06": -0.45, "DD-PBE0": -0.41, "HISS": -0.27, "HSE06, relaxed": -0.45}, {"member": "In:Ga:Zn = 1:2:0, cooled at 10 K/ps", "note": "Over 31 of 32 sites, with a standard error of about 0.07. At 4 of those 31 sites it rests on a form that is shallow in r²SCAN, with a filled level over the conduction edge or within 0.3 eV of it, and half or more of such forms ionised in a larger cell.", "r²SCAN": -0.28, "HSE06": -0.36, "DD-PBE0": -0.33, "HISS": -0.23, "HSE06, relaxed": -0.36}, {"member": "In:Ga:Zn = 1:5:0, cooled at 10 K/ps", "note": "Over 29 of 32 sites, with a standard error of about 0.05.", "r²SCAN": -0.28, "HSE06": -0.33, "DD-PBE0": -0.29, "HISS": -0.2, "HSE06, relaxed": -0.33}, {"member": "In:Ga:Zn = 0:1:0, cooled at 10 K/ps", "note": "Over 30 of 32 sites, with a standard error of about 0.08.", "r²SCAN": -0.18, "HSE06": -0.21, "DD-PBE0": -0.17, "HISS": -0.11, "HSE06, relaxed": -0.21}], "agreement": {"margin": 0.17, "all methods": {"on_each_member's_sign": {"agree": 5, "disagree": 0, "too_close_to_tell": 2}, "on_each_pair's_order": {"agree": 9, "disagree": 0}}, "HSE06 against r²SCAN": {"on_each_member's_sign": {"agree": 7, "disagree": 0}, "on_each_pair's_order": {"agree": 10, "disagree": 0, "too_close_to_tell": 11}, "mean_difference": -0.0457, "mean_absolute_difference_as_percent_of_the_mean_size": 12.5, "mean_absolute_difference_in_changes_between_members_as_percent_of_their_mean_size": 19.6}, "DD-PBE0 against r²SCAN": {"on_each_member's_sign": {"agree": 6, "disagree": 0, "too_close_to_tell": 1}, "on_each_pair's_order": {"agree": 10, "disagree": 0, "too_close_to_tell": 11}, "mean_difference": -0.0186, "mean_absolute_difference_as_percent_of_the_mean_size": 5.8, "mean_absolute_difference_in_changes_between_members_as_percent_of_their_mean_size": 16.6}, "HISS against r²SCAN": {"on_each_member's_sign": {"agree": 5, "disagree": 0, "too_close_to_tell": 2}, "on_each_pair's_order": {"agree": 9, "disagree": 0}, "mean_difference": 0.113, "mean_absolute_difference_as_percent_of_the_mean_size": 30.7, "mean_absolute_difference_in_changes_between_members_as_percent_of_their_mean_size": 40.7}, "HSE06, relaxed against r²SCAN": {"on_each_member's_sign": {"agree": 7, "disagree": 0}, "on_each_pair's_order": {"agree": 10, "disagree": 0, "too_close_to_tell": 11}, "mean_difference": -0.0543, "mean_absolute_difference_as_percent_of_the_mean_size": 14.8, "mean_absolute_difference_in_changes_between_members_as_percent_of_their_mean_size": 18.1}}}, {"quantity": "the mean over sites of the barrier of the lowest hop found at charge +1 (the proton moves to another O), in eV", "methods_and_checks": ["Plane-wave PAW DFT, in periodic amorphous cells of about 72 metal atoms that a learned potential quenched and r²SCAN relaxed. r²SCAN found the structures, and the hybrids are single points there. DD-PBE0 has 1/ε∞ of exact exchange, and HISS is a double range-separated hybrid. \"HSE06, relaxed\" is no single point, but has each structure converged again in HSE06. At each charge DFT relaxed starting structures about the site, and for a full shell that stayed there a learned potential proposed more. The lowest form at the site was taken, which needn't be the lowest in the cell. Where hops were searched, it then settled, step by step, into any lower minimum that it reaches with its electrons kept, either over less than 0.2 eV or, if that minimum is no hop away, by a way no higher than its lowest hop. Values are for the settled form unless they say otherwise. H was searched throughout one sphere, of radius 3.5 Å about an O, so its forms lie at different places. At +1 it's a hydroxyl. At −1 it was searched as H⁻ on metal, and separately as a hydroxyl beside two electrons that metals trap within 4.2 Å of the H, and a level takes the lower of those in each method unless it says otherwise. That second search mostly began by drawing two metals together as the O between them made way. It had no learned potential, hops or settling, so how fast its form arises is unknown, and charge 0 wasn't started from it. A hop moves an O or H by over 1.5 Å to another site, or changes what an H is bonded to. It keeps any trapped electrons at every minimum and saddle on its way, and in r²SCAN has a barrier back of at least 0.15 eV. Its barrier is r²SCAN's highest saddle over the start, with no zero-point energy or correction for images. Where it has several, those within 0.1 eV of that one were tested too, and some lower ones, as where its prefactor is large. Its rate adds the waiting time over any of them that lengthens the wait by a quarter or more in some method. An untested one may still be the slowest. A rate is along that one way, and counts no time in any minimum but the start. A hop's end may fall further. A single hop may be undone, so these aren't the activation energies of diffusion. A hop is a site's lowest of its sort in r²SCAN, even where the defect would sooner ionise. A site has no value where none of that sort was converged, and may have none where its search suggests a lower one, so those that have one needn't be typical. Nor has it one in a method in which the hop is shallow, with a filled level at its start or a counted saddle over the conduction edge or within 0.3 eV of it. Two sites of a cell that give the same values, as where they lead to one form, count once. The methods share their sites, so they can agree on a difference that is only the sites' scatter, and the margin is only about one standard error of a difference. Against the RPA at the same structures, 36 barriers of defects with H were on average 12% lower in r²SCAN, and 7 to 8% in HSE06 and DD-PBE0, while HISS's scattered by 12%. For 24 of bare vacancies, the root mean square difference was 5% in HSE06 and DD-PBE0, 10% in r²SCAN and 14% in HISS. Converged again in cells eight times as large, in r²SCAN at the lower cutoff, 61 barriers moved by 0.10 eV (root mean square; 12% of their mean), and most where the defect rearranges the film widely. Nine more had saddles whose filled level lay over r²SCAN's conduction edge or within 0.3 eV of it, and at least four of those ionised. Even with their electrons kept at the defect, the nine fell by 25% on average (17% in HSE06 at those structures), and two by over 75%. We found no measurement of single hops in a film, or of H⁻'s, so only H⁺'s long-range diffusion was tested. For H⁺ in crystalline In₂O₃, HSE06's diffusivity at 450 °C was 6 times the measured one, within our bar of 30 times, but its activation energy was 44% (0.21 eV) too high, which misses our bar of 25%. In amorphous InGaZnO₄, HSE06's diffusivity (a geometric mean of eight cells) was off from four measured ones by a factor of 12 (from the logarithms' root mean square), within the bar of 30, being about 12 times too low at 100 °C and 19 times too high at 400. Its activation energy was 54% (0.44 eV) over the slope through those four, which misses the bar of 25%, and the other methods' were 46 to 68% over. The search was widened after the first comparison, in which HSE06 had a factor of 14 and 61%. The four are from one study, by way of a later paper's figure, of films rich in H whose ratio we took to be 1:1:1, and don't lie on one line: deuterium's slope up to 200 °C is 0.89 eV, and H's from 300 °C is 1.29. In crystalline ZnO, where we set no bar as measured slopes disagree, HSE06's diffusivity at 300 °C was about 85 times two measured ones, which traps may lower. Models of films' anneals and transistors' drift that were built on like calculations have missed their tests against measurements."], "members": [{"member": "In:Ga:Zn = 1:0:0, cooled at 30 K/ps", "note": "Over 22 of 28 sites, with a standard error of about 0.06.", "r²SCAN": 0.61, "HSE06": 0.64, "DD-PBE0": 0.64, "HISS": 0.71, "HSE06, relaxed": 0.64}, {"member": "In:Ga:Zn = 3:1:0, cooled at 10 K/ps", "note": "Over 29 of 32 sites, with a standard error of about 0.04.", "r²SCAN": 0.52, "HSE06": 0.56, "DD-PBE0": 0.57, "HISS": 0.66, "HSE06, relaxed": 0.56}, {"member": "In:Ga:Zn = 2:1:0, cooled at 10 K/ps", "note": "Over 31 of 32 sites, with a standard error of about 0.05.", "r²SCAN": 0.69, "HSE06": 0.74, "DD-PBE0": 0.75, "HISS": 0.83, "HSE06, relaxed": 0.74}, {"member": "In:Ga:Zn = 1:1:0, cooled at 10 K/ps", "note": "Over 29 of 32 sites, with a standard error of about 0.06.", "r²SCAN": 0.69, "HSE06": 0.72, "DD-PBE0": 0.74, "HISS": 0.81, "HSE06, relaxed": 0.72}, {"member": "In:Ga:Zn = 1:2:0, cooled at 10 K/ps", "note": "Over 24 of 32 sites, with a standard error of about 0.08.", "r²SCAN": 0.74, "HSE06": 0.77, "DD-PBE0": 0.79, "HISS": 0.86, "HSE06, relaxed": 0.78}, {"member": "In:Ga:Zn = 1:5:0, cooled at 10 K/ps", "note": "Over 30 of 32 sites, with a standard error of about 0.06.", "r²SCAN": 0.69, "HSE06": 0.72, "DD-PBE0": 0.75, "HISS": 0.8, "HSE06, relaxed": 0.72}, {"member": "In:Ga:Zn = 0:1:0, cooled at 10 K/ps", "note": "Over 28 of 32 sites, with a standard error of about 0.04.", "r²SCAN": 0.66, "HSE06": 0.67, "DD-PBE0": 0.68, "HISS": 0.71, "HSE06, relaxed": 0.67}], "agreement": {"margin": 0.11, "all methods": {"on_each_member's_sign": {"agree": 7, "disagree": 0}, "on_each_pair's_order": {"agree": 5, "disagree": 0, "too_close_to_tell": 16}}, "HSE06 against r²SCAN": {"on_each_member's_sign": {"agree": 7, "disagree": 0}, "on_each_pair's_order": {"agree": 5, "disagree": 0, "too_close_to_tell": 16}, "mean_difference": 0.0314, "mean_absolute_difference_as_percent_of_the_mean_size": 4.8, "mean_absolute_difference_in_changes_between_members_as_percent_of_their_mean_size": null}, "DD-PBE0 against r²SCAN": {"on_each_member's_sign": {"agree": 7, "disagree": 0}, "on_each_pair's_order": {"agree": 5, "disagree": 0, "too_close_to_tell": 16}, "mean_difference": 0.0457, "mean_absolute_difference_as_percent_of_the_mean_size": 7.0, "mean_absolute_difference_in_changes_between_members_as_percent_of_their_mean_size": null}, "HISS against r²SCAN": {"on_each_member's_sign": {"agree": 7, "disagree": 0}, "on_each_pair's_order": {"agree": 5, "disagree": 0, "too_close_to_tell": 16}, "mean_difference": 0.111, "mean_absolute_difference_as_percent_of_the_mean_size": 17.0, "mean_absolute_difference_in_changes_between_members_as_percent_of_their_mean_size": null}, "HSE06, relaxed against r²SCAN": {"on_each_member's_sign": {"agree": 7, "disagree": 0}, "on_each_pair's_order": {"agree": 5, "disagree": 0, "too_close_to_tell": 16}, "mean_difference": 0.0329, "mean_absolute_difference_as_percent_of_the_mean_size": 5.0, "mean_absolute_difference_in_changes_between_members_as_percent_of_their_mean_size": null}}}, {"quantity": "the mean over sites of log10 of the rate per second of the lowest hop found at charge +1 (the proton moves to another O), at 400 °C", "methods_and_checks": ["Plane-wave PAW DFT, in periodic amorphous cells of about 72 metal atoms that a learned potential quenched and r²SCAN relaxed. r²SCAN found the structures, and the hybrids are single points there. DD-PBE0 has 1/ε∞ of exact exchange, and HISS is a double range-separated hybrid. \"HSE06, relaxed\" is no single point, but has each structure converged again in HSE06. At each charge DFT relaxed starting structures about the site, and for a full shell that stayed there a learned potential proposed more. The lowest form at the site was taken, which needn't be the lowest in the cell. Where hops were searched, it then settled, step by step, into any lower minimum that it reaches with its electrons kept, either over less than 0.2 eV or, if that minimum is no hop away, by a way no higher than its lowest hop. Values are for the settled form unless they say otherwise. H was searched throughout one sphere, of radius 3.5 Å about an O, so its forms lie at different places. At +1 it's a hydroxyl. At −1 it was searched as H⁻ on metal, and separately as a hydroxyl beside two electrons that metals trap within 4.2 Å of the H, and a level takes the lower of those in each method unless it says otherwise. That second search mostly began by drawing two metals together as the O between them made way. It had no learned potential, hops or settling, so how fast its form arises is unknown, and charge 0 wasn't started from it. A hop moves an O or H by over 1.5 Å to another site, or changes what an H is bonded to. It keeps any trapped electrons at every minimum and saddle on its way, and in r²SCAN has a barrier back of at least 0.15 eV. Its barrier is r²SCAN's highest saddle over the start, with no zero-point energy or correction for images. Where it has several, those within 0.1 eV of that one were tested too, and some lower ones, as where its prefactor is large. Its rate adds the waiting time over any of them that lengthens the wait by a quarter or more in some method. An untested one may still be the slowest. A rate is along that one way, and counts no time in any minimum but the start. A hop's end may fall further. A single hop may be undone, so these aren't the activation energies of diffusion. A hop is a site's lowest of its sort in r²SCAN, even where the defect would sooner ionise. A site has no value where none of that sort was converged, and may have none where its search suggests a lower one, so those that have one needn't be typical. Nor has it one in a method in which the hop is shallow, with a filled level at its start or a counted saddle over the conduction edge or within 0.3 eV of it. Rates are from harmonic transition-state theory with quantum modes and no thermal expansion, times Skodje and Truhlar's tunnelling factor for a parabolic barrier. A prefactor is one saddle's rate divided by exp(−barrier/kT), so it includes the zero-point energy, which the barrier leaves out. Every method's rate has r²SCAN's prefactor, in which any other mode within 15 cm⁻¹ of zero counts as 15. Two sites of a cell that give the same values, as where they lead to one form, count once. The methods share their sites, so they can agree on a difference that is only the sites' scatter, and the margin is only about one standard error of a difference. Against the RPA at the same structures, 36 barriers of defects with H were on average 12% lower in r²SCAN, and 7 to 8% in HSE06 and DD-PBE0, while HISS's scattered by 12%. For 24 of bare vacancies, the root mean square difference was 5% in HSE06 and DD-PBE0, 10% in r²SCAN and 14% in HISS. Converged again in cells eight times as large, in r²SCAN at the lower cutoff, 61 barriers moved by 0.10 eV (root mean square; 12% of their mean), and most where the defect rearranges the film widely. Nine more had saddles whose filled level lay over r²SCAN's conduction edge or within 0.3 eV of it, and at least four of those ionised. Even with their electrons kept at the defect, the nine fell by 25% on average (17% in HSE06 at those structures), and two by over 75%. We found no measurement of single hops in a film, or of H⁻'s, so only H⁺'s long-range diffusion was tested. For H⁺ in crystalline In₂O₃, HSE06's diffusivity at 450 °C was 6 times the measured one, within our bar of 30 times, but its activation energy was 44% (0.21 eV) too high, which misses our bar of 25%. In amorphous InGaZnO₄, HSE06's diffusivity (a geometric mean of eight cells) was off from four measured ones by a factor of 12 (from the logarithms' root mean square), within the bar of 30, being about 12 times too low at 100 °C and 19 times too high at 400. Its activation energy was 54% (0.44 eV) over the slope through those four, which misses the bar of 25%, and the other methods' were 46 to 68% over. The search was widened after the first comparison, in which HSE06 had a factor of 14 and 61%. The four are from one study, by way of a later paper's figure, of films rich in H whose ratio we took to be 1:1:1, and don't lie on one line: deuterium's slope up to 200 °C is 0.89 eV, and H's from 300 °C is 1.29. In crystalline ZnO, where we set no bar as measured slopes disagree, HSE06's diffusivity at 300 °C was about 85 times two measured ones, which traps may lower. Models of films' anneals and transistors' drift that were built on like calculations have missed their tests against measurements."], "members": [{"member": "In:Ga:Zn = 1:0:0, cooled at 30 K/ps", "note": "Over 22 of 28 sites, with a standard error of about 0.43. At 1 of the 28 sites the hop is too fast for the theory in some method, and the mean takes its formula's rate all the same, up to kT/h.", "r²SCAN": 9.1, "HSE06": 8.9, "DD-PBE0": 8.9, "HISS": 8.4, "HSE06, relaxed": 8.9}, {"member": "In:Ga:Zn = 3:1:0, cooled at 10 K/ps", "note": "Over 29 of 32 sites, with a standard error of about 0.32. At 3 of the 32 sites the hop is too fast for the theory in some method, and the mean takes its formula's rate all the same, up to kT/h.", "r²SCAN": 9.9, "HSE06": 9.6, "DD-PBE0": 9.5, "HISS": 8.8, "HSE06, relaxed": 9.6}, {"member": "In:Ga:Zn = 2:1:0, cooled at 10 K/ps", "note": "Over 30 of 32 sites, with a standard error of about 0.36.", "r²SCAN": 8.4, "HSE06": 8.1, "DD-PBE0": 8.0, "HISS": 7.4, "HSE06, relaxed": 8.1}, {"member": "In:Ga:Zn = 1:1:0, cooled at 10 K/ps", "note": "Over 29 of 32 sites, with a standard error of about 0.40.", "r²SCAN": 8.4, "HSE06": 8.2, "DD-PBE0": 8.1, "HISS": 7.5, "HSE06, relaxed": 8.2}, {"member": "In:Ga:Zn = 1:2:0, cooled at 10 K/ps", "note": "Over 24 of 32 sites, with a standard error of about 0.55. At 1 of the 32 sites the hop is too fast for the theory in some method, and the mean takes its formula's rate all the same, up to kT/h.", "r²SCAN": 8.1, "HSE06": 7.8, "DD-PBE0": 7.7, "HISS": 7.2, "HSE06, relaxed": 7.8}, {"member": "In:Ga:Zn = 1:5:0, cooled at 10 K/ps", "note": "Over 29 of 32 sites, with a standard error of about 0.45. At 1 of the 32 sites the hop is too fast for the theory in some method, and the mean takes its formula's rate all the same, up to kT/h.", "r²SCAN": 8.3, "HSE06": 8.1, "DD-PBE0": 7.9, "HISS": 7.5, "HSE06, relaxed": 8.0}, {"member": "In:Ga:Zn = 0:1:0, cooled at 10 K/ps", "note": "Over 28 of 32 sites, with a standard error of about 0.34.", "r²SCAN": 8.5, "HSE06": 8.4, "DD-PBE0": 8.3, "HISS": 8.1, "HSE06, relaxed": 8.4}], "agreement": {"margin": 0.77, "all methods": {"on_each_member's_sign": {"agree": 7, "disagree": 0}, "on_each_pair's_order": {"agree": 6, "disagree": 0, "too_close_to_tell": 15}}, "HSE06 against r²SCAN": {"on_each_member's_sign": {"agree": 7, "disagree": 0}, "on_each_pair's_order": {"agree": 7, "disagree": 0, "too_close_to_tell": 14}, "mean_difference": -0.229, "mean_absolute_difference_as_percent_of_the_mean_size": 2.6, "mean_absolute_difference_in_changes_between_members_as_percent_of_their_mean_size": null}, "DD-PBE0 against r²SCAN": {"on_each_member's_sign": {"agree": 7, "disagree": 0}, "on_each_pair's_order": {"agree": 7, "disagree": 0, "too_close_to_tell": 14}, "mean_difference": -0.329, "mean_absolute_difference_as_percent_of_the_mean_size": 3.8, "mean_absolute_difference_in_changes_between_members_as_percent_of_their_mean_size": null}, "HISS against r²SCAN": {"on_each_member's_sign": {"agree": 7, "disagree": 0}, "on_each_pair's_order": {"agree": 6, "disagree": 0, "too_close_to_tell": 15}, "mean_difference": -0.829, "mean_absolute_difference_as_percent_of_the_mean_size": 9.6, "mean_absolute_difference_in_changes_between_members_as_percent_of_their_mean_size": null}, "HSE06, relaxed against r²SCAN": {"on_each_member's_sign": {"agree": 7, "disagree": 0}, "on_each_pair's_order": {"agree": 7, "disagree": 0, "too_close_to_tell": 14}, "mean_difference": -0.243, "mean_absolute_difference_as_percent_of_the_mean_size": 2.8, "mean_absolute_difference_in_changes_between_members_as_percent_of_their_mean_size": null}}}, {"quantity": "the mean over sites of the barrier of the lowest hop found at charge −1 (H moves among the metals), in eV", "methods_and_checks": ["Plane-wave PAW DFT, in periodic amorphous cells of about 72 metal atoms that a learned potential quenched and r²SCAN relaxed. r²SCAN found the structures, and the hybrids are single points there. DD-PBE0 has 1/ε∞ of exact exchange, and HISS is a double range-separated hybrid. \"HSE06, relaxed\" is no single point, but has each structure converged again in HSE06. At each charge DFT relaxed starting structures about the site, and for a full shell that stayed there a learned potential proposed more. The lowest form at the site was taken, which needn't be the lowest in the cell. Where hops were searched, it then settled, step by step, into any lower minimum that it reaches with its electrons kept, either over less than 0.2 eV or, if that minimum is no hop away, by a way no higher than its lowest hop. Values are for the settled form unless they say otherwise. H was searched throughout one sphere, of radius 3.5 Å about an O, so its forms lie at different places. At +1 it's a hydroxyl. At −1 it was searched as H⁻ on metal, and separately as a hydroxyl beside two electrons that metals trap within 4.2 Å of the H, and a level takes the lower of those in each method unless it says otherwise. That second search mostly began by drawing two metals together as the O between them made way. It had no learned potential, hops or settling, so how fast its form arises is unknown, and charge 0 wasn't started from it. A hop moves an O or H by over 1.5 Å to another site, or changes what an H is bonded to. It keeps any trapped electrons at every minimum and saddle on its way, and in r²SCAN has a barrier back of at least 0.15 eV. Its barrier is r²SCAN's highest saddle over the start, with no zero-point energy or correction for images. Where it has several, those within 0.1 eV of that one were tested too, and some lower ones, as where its prefactor is large. Its rate adds the waiting time over any of them that lengthens the wait by a quarter or more in some method. An untested one may still be the slowest. A rate is along that one way, and counts no time in any minimum but the start. A hop's end may fall further. A single hop may be undone, so these aren't the activation energies of diffusion. A hop is a site's lowest of its sort in r²SCAN, even where the defect would sooner ionise. A site has no value where none of that sort was converged, and may have none where its search suggests a lower one, so those that have one needn't be typical. Nor has it one in a method in which the hop is shallow, with a filled level at its start or a counted saddle over the conduction edge or within 0.3 eV of it. Two sites of a cell that give the same values, as where they lead to one form, count once. The methods share their sites, so they can agree on a difference that is only the sites' scatter, and the margin is only about one standard error of a difference. Against the RPA at the same structures, 36 barriers of defects with H were on average 12% lower in r²SCAN, and 7 to 8% in HSE06 and DD-PBE0, while HISS's scattered by 12%. For 24 of bare vacancies, the root mean square difference was 5% in HSE06 and DD-PBE0, 10% in r²SCAN and 14% in HISS. Converged again in cells eight times as large, in r²SCAN at the lower cutoff, 61 barriers moved by 0.10 eV (root mean square; 12% of their mean), and most where the defect rearranges the film widely. Nine more had saddles whose filled level lay over r²SCAN's conduction edge or within 0.3 eV of it, and at least four of those ionised. Even with their electrons kept at the defect, the nine fell by 25% on average (17% in HSE06 at those structures), and two by over 75%. We found no measurement of single hops in a film, or of H⁻'s, so only H⁺'s long-range diffusion was tested. For H⁺ in crystalline In₂O₃, HSE06's diffusivity at 450 °C was 6 times the measured one, within our bar of 30 times, but its activation energy was 44% (0.21 eV) too high, which misses our bar of 25%. In amorphous InGaZnO₄, HSE06's diffusivity (a geometric mean of eight cells) was off from four measured ones by a factor of 12 (from the logarithms' root mean square), within the bar of 30, being about 12 times too low at 100 °C and 19 times too high at 400. Its activation energy was 54% (0.44 eV) over the slope through those four, which misses the bar of 25%, and the other methods' were 46 to 68% over. The search was widened after the first comparison, in which HSE06 had a factor of 14 and 61%. The four are from one study, by way of a later paper's figure, of films rich in H whose ratio we took to be 1:1:1, and don't lie on one line: deuterium's slope up to 200 °C is 0.89 eV, and H's from 300 °C is 1.29. In crystalline ZnO, where we set no bar as measured slopes disagree, HSE06's diffusivity at 300 °C was about 85 times two measured ones, which traps may lower. Models of films' anneals and transistors' drift that were built on like calculations have missed their tests against measurements."], "members": [{"member": "In:Ga:Zn = 1:0:0, cooled at 30 K/ps", "note": "Over 21 of 28 sites, with a standard error of about 0.09. In r²SCAN the defect would probably ionise first at 10 of them, and the hop is shallow at 6 of them, where a larger cell would probably lower its barrier.", "HSE06": 0.75, "DD-PBE0": 0.75, "HISS": 0.8, "HSE06, relaxed": 0.74}, {"member": "In:Ga:Zn = 3:1:0, cooled at 10 K/ps", "note": "Over 26 of 32 sites, with a standard error of about 0.07. In r²SCAN the defect would probably ionise first at 12 of them.", "r²SCAN": 0.74, "HSE06": 0.76, "DD-PBE0": 0.77, "HISS": 0.84, "HSE06, relaxed": 0.77}, {"member": "In:Ga:Zn = 2:1:0, cooled at 10 K/ps", "note": "Over 26 of 32 sites, with a standard error of about 0.07. In r²SCAN the defect would probably ionise first at 5 of them.", "r²SCAN": 0.8, "HSE06": 0.79, "DD-PBE0": 0.8, "HISS": 0.85, "HSE06, relaxed": 0.79}, {"member": "In:Ga:Zn = 1:1:0, cooled at 10 K/ps", "note": "Over 28 of 32 sites, with a standard error of about 0.05. In r²SCAN the defect would probably ionise first at 4 of them.", "r²SCAN": 0.81, "HSE06": 0.84, "DD-PBE0": 0.86, "HISS": 0.95, "HSE06, relaxed": 0.84}, {"member": "In:Ga:Zn = 1:2:0, cooled at 10 K/ps", "note": "Over 30 of 32 sites, with a standard error of about 0.07. In r²SCAN the defect would probably ionise first at 3 of them.", "r²SCAN": 0.89, "HSE06": 0.89, "DD-PBE0": 0.9, "HISS": 0.96, "HSE06, relaxed": 0.9}, {"member": "In:Ga:Zn = 1:5:0, cooled at 10 K/ps", "note": "Over 28 of 32 sites, with a standard error of about 0.06. In r²SCAN the defect would probably ionise first at 3 of them.", "r²SCAN": 0.83, "HSE06": 0.84, "DD-PBE0": 0.86, "HISS": 0.92, "HSE06, relaxed": 0.85}, {"member": "In:Ga:Zn = 0:1:0, cooled at 10 K/ps", "note": "Over 30 of 32 sites, with a standard error of about 0.09. In r²SCAN the defect would probably ionise first at 2 of them.", "r²SCAN": 0.89, "HSE06": 0.9, "DD-PBE0": 0.92, "HISS": 0.96, "HSE06, relaxed": 0.9}], "agreement": {"margin": 0.13, "all methods": {"on_each_member's_sign": {"agree": 7, "disagree": 0}, "on_each_pair's_order": {"agree": 2, "disagree": 0, "too_close_to_tell": 19}}, "DD-PBE0 against HSE06": {"on_each_member's_sign": {"agree": 7, "disagree": 0}, "on_each_pair's_order": {"agree": 3, "disagree": 0, "too_close_to_tell": 18}, "mean_difference": 0.0129, "mean_absolute_difference_as_percent_of_the_mean_size": 1.6, "mean_absolute_difference_in_changes_between_members_as_percent_of_their_mean_size": null}, "HISS against HSE06": {"on_each_member's_sign": {"agree": 7, "disagree": 0}, "on_each_pair's_order": {"agree": 2, "disagree": 0, "too_close_to_tell": 19}, "mean_difference": 0.0729, "mean_absolute_difference_as_percent_of_the_mean_size": 8.8, "mean_absolute_difference_in_changes_between_members_as_percent_of_their_mean_size": null}, "HSE06, relaxed against HSE06": {"on_each_member's_sign": {"agree": 7, "disagree": 0}, "on_each_pair's_order": {"agree": 2, "disagree": 0, "too_close_to_tell": 19}, "mean_difference": 0.00286, "mean_absolute_difference_as_percent_of_the_mean_size": 0.7, "mean_absolute_difference_in_changes_between_members_as_percent_of_their_mean_size": null}, "r²SCAN against HSE06": {"on_each_member's_sign": {"agree": 6, "disagree": 0}, "on_each_pair's_order": {"agree": 1, "disagree": 0, "too_close_to_tell": 14}, "mean_difference": -0.01, "mean_absolute_difference_as_percent_of_the_mean_size": 1.6, "mean_absolute_difference_in_changes_between_members_as_percent_of_their_mean_size": null}}}, {"quantity": "the mean over sites of log10 of the rate per second of the lowest hop found at charge −1 (H moves among the metals), at 400 °C", "methods_and_checks": ["Plane-wave PAW DFT, in periodic amorphous cells of about 72 metal atoms that a learned potential quenched and r²SCAN relaxed. r²SCAN found the structures, and the hybrids are single points there. DD-PBE0 has 1/ε∞ of exact exchange, and HISS is a double range-separated hybrid. \"HSE06, relaxed\" is no single point, but has each structure converged again in HSE06. At each charge DFT relaxed starting structures about the site, and for a full shell that stayed there a learned potential proposed more. The lowest form at the site was taken, which needn't be the lowest in the cell. Where hops were searched, it then settled, step by step, into any lower minimum that it reaches with its electrons kept, either over less than 0.2 eV or, if that minimum is no hop away, by a way no higher than its lowest hop. Values are for the settled form unless they say otherwise. H was searched throughout one sphere, of radius 3.5 Å about an O, so its forms lie at different places. At +1 it's a hydroxyl. At −1 it was searched as H⁻ on metal, and separately as a hydroxyl beside two electrons that metals trap within 4.2 Å of the H, and a level takes the lower of those in each method unless it says otherwise. That second search mostly began by drawing two metals together as the O between them made way. It had no learned potential, hops or settling, so how fast its form arises is unknown, and charge 0 wasn't started from it. A hop moves an O or H by over 1.5 Å to another site, or changes what an H is bonded to. It keeps any trapped electrons at every minimum and saddle on its way, and in r²SCAN has a barrier back of at least 0.15 eV. Its barrier is r²SCAN's highest saddle over the start, with no zero-point energy or correction for images. Where it has several, those within 0.1 eV of that one were tested too, and some lower ones, as where its prefactor is large. Its rate adds the waiting time over any of them that lengthens the wait by a quarter or more in some method. An untested one may still be the slowest. A rate is along that one way, and counts no time in any minimum but the start. A hop's end may fall further. A single hop may be undone, so these aren't the activation energies of diffusion. A hop is a site's lowest of its sort in r²SCAN, even where the defect would sooner ionise. A site has no value where none of that sort was converged, and may have none where its search suggests a lower one, so those that have one needn't be typical. Nor has it one in a method in which the hop is shallow, with a filled level at its start or a counted saddle over the conduction edge or within 0.3 eV of it. Rates are from harmonic transition-state theory with quantum modes and no thermal expansion, times Skodje and Truhlar's tunnelling factor for a parabolic barrier. A prefactor is one saddle's rate divided by exp(−barrier/kT), so it includes the zero-point energy, which the barrier leaves out. Every method's rate has r²SCAN's prefactor, in which any other mode within 15 cm⁻¹ of zero counts as 15. Two sites of a cell that give the same values, as where they lead to one form, count once. The methods share their sites, so they can agree on a difference that is only the sites' scatter, and the margin is only about one standard error of a difference. Against the RPA at the same structures, 36 barriers of defects with H were on average 12% lower in r²SCAN, and 7 to 8% in HSE06 and DD-PBE0, while HISS's scattered by 12%. For 24 of bare vacancies, the root mean square difference was 5% in HSE06 and DD-PBE0, 10% in r²SCAN and 14% in HISS. Converged again in cells eight times as large, in r²SCAN at the lower cutoff, 61 barriers moved by 0.10 eV (root mean square; 12% of their mean), and most where the defect rearranges the film widely. Nine more had saddles whose filled level lay over r²SCAN's conduction edge or within 0.3 eV of it, and at least four of those ionised. Even with their electrons kept at the defect, the nine fell by 25% on average (17% in HSE06 at those structures), and two by over 75%. We found no measurement of single hops in a film, or of H⁻'s, so only H⁺'s long-range diffusion was tested. For H⁺ in crystalline In₂O₃, HSE06's diffusivity at 450 °C was 6 times the measured one, within our bar of 30 times, but its activation energy was 44% (0.21 eV) too high, which misses our bar of 25%. In amorphous InGaZnO₄, HSE06's diffusivity (a geometric mean of eight cells) was off from four measured ones by a factor of 12 (from the logarithms' root mean square), within the bar of 30, being about 12 times too low at 100 °C and 19 times too high at 400. Its activation energy was 54% (0.44 eV) over the slope through those four, which misses the bar of 25%, and the other methods' were 46 to 68% over. The search was widened after the first comparison, in which HSE06 had a factor of 14 and 61%. The four are from one study, by way of a later paper's figure, of films rich in H whose ratio we took to be 1:1:1, and don't lie on one line: deuterium's slope up to 200 °C is 0.89 eV, and H's from 300 °C is 1.29. In crystalline ZnO, where we set no bar as measured slopes disagree, HSE06's diffusivity at 300 °C was about 85 times two measured ones, which traps may lower. Models of films' anneals and transistors' drift that were built on like calculations have missed their tests against measurements."], "members": [{"member": "In:Ga:Zn = 1:0:0, cooled at 30 K/ps", "note": "Over 20 of 28 sites, with a standard error of about 0.68. In r²SCAN the defect would probably ionise first at 10 of them, and the hop is shallow at 6 of them, where a larger cell would probably lower its barrier.", "HSE06": 7.4, "DD-PBE0": 7.4, "HISS": 6.9, "HSE06, relaxed": 7.5}, {"member": "In:Ga:Zn = 3:1:0, cooled at 10 K/ps", "note": "Over 25 of 32 sites, with a standard error of about 0.48. In r²SCAN the defect would probably ionise first at 11 of them.", "r²SCAN": 7.5, "HSE06": 7.4, "DD-PBE0": 7.4, "HISS": 6.9, "HSE06, relaxed": 7.4}, {"member": "In:Ga:Zn = 2:1:0, cooled at 10 K/ps", "note": "Over 26 of 32 sites, with a standard error of about 0.47. In r²SCAN the defect would probably ionise first at 5 of them. At 1 of the 32 sites the hop is too fast for the theory in some method, and the mean takes its formula's rate all the same, up to kT/h.", "r²SCAN": 7.3, "HSE06": 7.4, "DD-PBE0": 7.3, "HISS": 7.0, "HSE06, relaxed": 7.3}, {"member": "In:Ga:Zn = 1:1:0, cooled at 10 K/ps", "note": "Over 27 of 32 sites, with a standard error of about 0.44. In r²SCAN the defect would probably ionise first at 4 of them.", "r²SCAN": 7.4, "HSE06": 7.1, "DD-PBE0": 7.0, "HISS": 6.2, "HSE06, relaxed": 7.1}, {"member": "In:Ga:Zn = 1:2:0, cooled at 10 K/ps", "note": "Over 30 of 32 sites, with a standard error of about 0.49. In r²SCAN the defect would probably ionise first at 3 of them. At 1 of the 32 sites the hop is too fast for the theory in some method, and the mean takes its formula's rate all the same, up to kT/h.", "r²SCAN": 6.3, "HSE06": 6.3, "DD-PBE0": 6.2, "HISS": 5.8, "HSE06, relaxed": 6.3}, {"member": "In:Ga:Zn = 1:5:0, cooled at 10 K/ps", "note": "Over 28 of 32 sites, with a standard error of about 0.41. In r²SCAN the defect would probably ionise first at 3 of them.", "r²SCAN": 7.0, "HSE06": 6.9, "DD-PBE0": 6.8, "HISS": 6.3, "HSE06, relaxed": 6.9}, {"member": "In:Ga:Zn = 0:1:0, cooled at 10 K/ps", "note": "Over 30 of 32 sites, with a standard error of about 0.63. In r²SCAN the defect would probably ionise first at 2 of them.", "r²SCAN": 6.6, "HSE06": 6.5, "DD-PBE0": 6.3, "HISS": 6.0, "HSE06, relaxed": 6.5}], "agreement": {"margin": 0.96, "all methods": {"on_each_member's_sign": {"agree": 7, "disagree": 0}, "on_each_pair's_order": {"agree": 3, "disagree": 0, "too_close_to_tell": 18}}, "DD-PBE0 against HSE06": {"on_each_member's_sign": {"agree": 7, "disagree": 0}, "on_each_pair's_order": {"agree": 3, "disagree": 0, "too_close_to_tell": 18}, "mean_difference": -0.0857, "mean_absolute_difference_as_percent_of_the_mean_size": 1.2, "mean_absolute_difference_in_changes_between_members_as_percent_of_their_mean_size": null}, "HISS against HSE06": {"on_each_member's_sign": {"agree": 7, "disagree": 0}, "on_each_pair's_order": {"agree": 3, "disagree": 0, "too_close_to_tell": 18}, "mean_difference": -0.557, "mean_absolute_difference_as_percent_of_the_mean_size": 8.0, "mean_absolute_difference_in_changes_between_members_as_percent_of_their_mean_size": null}, "HSE06, relaxed against HSE06": {"on_each_member's_sign": {"agree": 7, "disagree": 0}, "on_each_pair's_order": {"agree": 3, "disagree": 0, "too_close_to_tell": 18}, "mean_difference": 0.0, "mean_absolute_difference_as_percent_of_the_mean_size": 0.4, "mean_absolute_difference_in_changes_between_members_as_percent_of_their_mean_size": null}, "r²SCAN against HSE06": {"on_each_member's_sign": {"agree": 6, "disagree": 0}, "on_each_pair's_order": {"agree": 2, "disagree": 0, "too_close_to_tell": 13}, "mean_difference": 0.0833, "mean_absolute_difference_as_percent_of_the_mean_size": 1.7, "mean_absolute_difference_in_changes_between_members_as_percent_of_their_mean_size": null}}}, {"quantity": "the mean over sites of the barrier of the lowest hop found at charge −1 (from H on metal to a hydroxyl), in eV", "methods_and_checks": ["Plane-wave PAW DFT, in periodic amorphous cells of about 72 metal atoms that a learned potential quenched and r²SCAN relaxed. r²SCAN found the structures, and the hybrids are single points there. DD-PBE0 has 1/ε∞ of exact exchange, and HISS is a double range-separated hybrid. \"HSE06, relaxed\" is no single point, but has each structure converged again in HSE06. At each charge DFT relaxed starting structures about the site, and for a full shell that stayed there a learned potential proposed more. The lowest form at the site was taken, which needn't be the lowest in the cell. Where hops were searched, it then settled, step by step, into any lower minimum that it reaches with its electrons kept, either over less than 0.2 eV or, if that minimum is no hop away, by a way no higher than its lowest hop. Values are for the settled form unless they say otherwise. H was searched throughout one sphere, of radius 3.5 Å about an O, so its forms lie at different places. At +1 it's a hydroxyl. At −1 it was searched as H⁻ on metal, and separately as a hydroxyl beside two electrons that metals trap within 4.2 Å of the H, and a level takes the lower of those in each method unless it says otherwise. That second search mostly began by drawing two metals together as the O between them made way. It had no learned potential, hops or settling, so how fast its form arises is unknown, and charge 0 wasn't started from it. A hop moves an O or H by over 1.5 Å to another site, or changes what an H is bonded to. It keeps any trapped electrons at every minimum and saddle on its way, and in r²SCAN has a barrier back of at least 0.15 eV. Its barrier is r²SCAN's highest saddle over the start, with no zero-point energy or correction for images. Where it has several, those within 0.1 eV of that one were tested too, and some lower ones, as where its prefactor is large. Its rate adds the waiting time over any of them that lengthens the wait by a quarter or more in some method. An untested one may still be the slowest. A rate is along that one way, and counts no time in any minimum but the start. A hop's end may fall further. A single hop may be undone, so these aren't the activation energies of diffusion. A hop is a site's lowest of its sort in r²SCAN, even where the defect would sooner ionise. A site has no value where none of that sort was converged, and may have none where its search suggests a lower one, so those that have one needn't be typical. Nor has it one in a method in which the hop is shallow, with a filled level at its start or a counted saddle over the conduction edge or within 0.3 eV of it. Two sites of a cell that give the same values, as where they lead to one form, count once. The methods share their sites, so they can agree on a difference that is only the sites' scatter, and the margin is only about one standard error of a difference. Against the RPA at the same structures, 36 barriers of defects with H were on average 12% lower in r²SCAN, and 7 to 8% in HSE06 and DD-PBE0, while HISS's scattered by 12%. For 24 of bare vacancies, the root mean square difference was 5% in HSE06 and DD-PBE0, 10% in r²SCAN and 14% in HISS. Converged again in cells eight times as large, in r²SCAN at the lower cutoff, 61 barriers moved by 0.10 eV (root mean square; 12% of their mean), and most where the defect rearranges the film widely. Nine more had saddles whose filled level lay over r²SCAN's conduction edge or within 0.3 eV of it, and at least four of those ionised. Even with their electrons kept at the defect, the nine fell by 25% on average (17% in HSE06 at those structures), and two by over 75%. We found no measurement of single hops in a film, or of H⁻'s, so only H⁺'s long-range diffusion was tested. For H⁺ in crystalline In₂O₃, HSE06's diffusivity at 450 °C was 6 times the measured one, within our bar of 30 times, but its activation energy was 44% (0.21 eV) too high, which misses our bar of 25%. In amorphous InGaZnO₄, HSE06's diffusivity (a geometric mean of eight cells) was off from four measured ones by a factor of 12 (from the logarithms' root mean square), within the bar of 30, being about 12 times too low at 100 °C and 19 times too high at 400. Its activation energy was 54% (0.44 eV) over the slope through those four, which misses the bar of 25%, and the other methods' were 46 to 68% over. The search was widened after the first comparison, in which HSE06 had a factor of 14 and 61%. The four are from one study, by way of a later paper's figure, of films rich in H whose ratio we took to be 1:1:1, and don't lie on one line: deuterium's slope up to 200 °C is 0.89 eV, and H's from 300 °C is 1.29. In crystalline ZnO, where we set no bar as measured slopes disagree, HSE06's diffusivity at 300 °C was about 85 times two measured ones, which traps may lower. Models of films' anneals and transistors' drift that were built on like calculations have missed their tests against measurements."], "members": [{"member": "In:Ga:Zn = 2:1:0, cooled at 10 K/ps", "note": "Over 11 of 32 sites, with a standard error of about 0.17. In r²SCAN the defect would probably ionise first at 4 of them, and the hop is shallow at 7 of them, where a larger cell would probably lower its barrier.", "HSE06": 1.24, "DD-PBE0": 1.26, "HISS": 1.45, "HSE06, relaxed": 1.23}, {"member": "In:Ga:Zn = 1:1:0, cooled at 10 K/ps", "note": "Over 9 of 32 sites, with a standard error of about 0.15. In r²SCAN the defect would probably ionise first at 2 of them, and the hop is shallow at 2 of them, where a larger cell would probably lower its barrier.", "HSE06": 1.15, "DD-PBE0": 1.19, "HISS": 1.36, "HSE06, relaxed": 1.14}, {"member": "In:Ga:Zn = 1:2:0, cooled at 10 K/ps", "note": "Over 18 of 32 sites, with a standard error of about 0.11. In r²SCAN the defect would probably ionise first at 1 of them, and the hop is shallow at 9 of them, where a larger cell would probably lower its barrier.", "HSE06": 1.29, "DD-PBE0": 1.33, "HISS": 1.45, "HSE06, relaxed": 1.29}, {"member": "In:Ga:Zn = 1:5:0, cooled at 10 K/ps", "note": "Over 17 of 32 sites, with a standard error of about 0.07. In r²SCAN the hop is shallow at 5 of them, where a larger cell would probably lower its barrier.", "HSE06": 1.23, "DD-PBE0": 1.29, "HISS": 1.41, "HSE06, relaxed": 1.23}, {"member": "In:Ga:Zn = 0:1:0, cooled at 10 K/ps", "note": "Over 23 of 32 sites, with a standard error of about 0.09.", "r²SCAN": 1.33, "HSE06": 1.39, "DD-PBE0": 1.46, "HISS": 1.59, "HSE06, relaxed": 1.39}], "agreement": {"margin": 0.24, "all methods": {"on_each_member's_sign": {"agree": 5, "disagree": 0}, "on_each_pair's_order": {"agree": 0, "disagree": 0, "too_close_to_tell": 10}}, "DD-PBE0 against HSE06": {"on_each_member's_sign": {"agree": 5, "disagree": 0}, "on_each_pair's_order": {"agree": 0, "disagree": 0, "too_close_to_tell": 10}, "mean_difference": 0.046, "mean_absolute_difference_as_percent_of_the_mean_size": 3.7, "mean_absolute_difference_in_changes_between_members_as_percent_of_their_mean_size": null}, "HISS against HSE06": {"on_each_member's_sign": {"agree": 5, "disagree": 0}, "on_each_pair's_order": {"agree": 0, "disagree": 0, "too_close_to_tell": 10}, "mean_difference": 0.192, "mean_absolute_difference_as_percent_of_the_mean_size": 15.2, "mean_absolute_difference_in_changes_between_members_as_percent_of_their_mean_size": null}, "HSE06, relaxed against HSE06": {"on_each_member's_sign": {"agree": 5, "disagree": 0}, "on_each_pair's_order": {"agree": 0, "disagree": 0, "too_close_to_tell": 10}, "mean_difference": -0.004, "mean_absolute_difference_as_percent_of_the_mean_size": 0.3, "mean_absolute_difference_in_changes_between_members_as_percent_of_their_mean_size": null}}}, {"quantity": "the mean over sites of log10 of the rate per second of the lowest hop found at charge −1 (from H on metal to a hydroxyl), at 400 °C", "methods_and_checks": ["Plane-wave PAW DFT, in periodic amorphous cells of about 72 metal atoms that a learned potential quenched and r²SCAN relaxed. r²SCAN found the structures, and the hybrids are single points there. DD-PBE0 has 1/ε∞ of exact exchange, and HISS is a double range-separated hybrid. \"HSE06, relaxed\" is no single point, but has each structure converged again in HSE06. At each charge DFT relaxed starting structures about the site, and for a full shell that stayed there a learned potential proposed more. The lowest form at the site was taken, which needn't be the lowest in the cell. Where hops were searched, it then settled, step by step, into any lower minimum that it reaches with its electrons kept, either over less than 0.2 eV or, if that minimum is no hop away, by a way no higher than its lowest hop. Values are for the settled form unless they say otherwise. H was searched throughout one sphere, of radius 3.5 Å about an O, so its forms lie at different places. At +1 it's a hydroxyl. At −1 it was searched as H⁻ on metal, and separately as a hydroxyl beside two electrons that metals trap within 4.2 Å of the H, and a level takes the lower of those in each method unless it says otherwise. That second search mostly began by drawing two metals together as the O between them made way. It had no learned potential, hops or settling, so how fast its form arises is unknown, and charge 0 wasn't started from it. A hop moves an O or H by over 1.5 Å to another site, or changes what an H is bonded to. It keeps any trapped electrons at every minimum and saddle on its way, and in r²SCAN has a barrier back of at least 0.15 eV. Its barrier is r²SCAN's highest saddle over the start, with no zero-point energy or correction for images. Where it has several, those within 0.1 eV of that one were tested too, and some lower ones, as where its prefactor is large. Its rate adds the waiting time over any of them that lengthens the wait by a quarter or more in some method. An untested one may still be the slowest. A rate is along that one way, and counts no time in any minimum but the start. A hop's end may fall further. A single hop may be undone, so these aren't the activation energies of diffusion. A hop is a site's lowest of its sort in r²SCAN, even where the defect would sooner ionise. A site has no value where none of that sort was converged, and may have none where its search suggests a lower one, so those that have one needn't be typical. Nor has it one in a method in which the hop is shallow, with a filled level at its start or a counted saddle over the conduction edge or within 0.3 eV of it. Rates are from harmonic transition-state theory with quantum modes and no thermal expansion, times Skodje and Truhlar's tunnelling factor for a parabolic barrier. A prefactor is one saddle's rate divided by exp(−barrier/kT), so it includes the zero-point energy, which the barrier leaves out. Every method's rate has r²SCAN's prefactor, in which any other mode within 15 cm⁻¹ of zero counts as 15. Two sites of a cell that give the same values, as where they lead to one form, count once. The methods share their sites, so they can agree on a difference that is only the sites' scatter, and the margin is only about one standard error of a difference. Against the RPA at the same structures, 36 barriers of defects with H were on average 12% lower in r²SCAN, and 7 to 8% in HSE06 and DD-PBE0, while HISS's scattered by 12%. For 24 of bare vacancies, the root mean square difference was 5% in HSE06 and DD-PBE0, 10% in r²SCAN and 14% in HISS. Converged again in cells eight times as large, in r²SCAN at the lower cutoff, 61 barriers moved by 0.10 eV (root mean square; 12% of their mean), and most where the defect rearranges the film widely. Nine more had saddles whose filled level lay over r²SCAN's conduction edge or within 0.3 eV of it, and at least four of those ionised. Even with their electrons kept at the defect, the nine fell by 25% on average (17% in HSE06 at those structures), and two by over 75%. We found no measurement of single hops in a film, or of H⁻'s, so only H⁺'s long-range diffusion was tested. For H⁺ in crystalline In₂O₃, HSE06's diffusivity at 450 °C was 6 times the measured one, within our bar of 30 times, but its activation energy was 44% (0.21 eV) too high, which misses our bar of 25%. In amorphous InGaZnO₄, HSE06's diffusivity (a geometric mean of eight cells) was off from four measured ones by a factor of 12 (from the logarithms' root mean square), within the bar of 30, being about 12 times too low at 100 °C and 19 times too high at 400. Its activation energy was 54% (0.44 eV) over the slope through those four, which misses the bar of 25%, and the other methods' were 46 to 68% over. The search was widened after the first comparison, in which HSE06 had a factor of 14 and 61%. The four are from one study, by way of a later paper's figure, of films rich in H whose ratio we took to be 1:1:1, and don't lie on one line: deuterium's slope up to 200 °C is 0.89 eV, and H's from 300 °C is 1.29. In crystalline ZnO, where we set no bar as measured slopes disagree, HSE06's diffusivity at 300 °C was about 85 times two measured ones, which traps may lower. Models of films' anneals and transistors' drift that were built on like calculations have missed their tests against measurements."], "members": [{"member": "In:Ga:Zn = 2:1:0, cooled at 10 K/ps", "note": "Over 9 of 32 sites, with a standard error of about 1.32. In r²SCAN the defect would probably ionise first at 4 of them, and the hop is shallow at 7 of them, where a larger cell would probably lower its barrier.", "HSE06": 5.0, "DD-PBE0": 4.8, "HISS": 3.3, "HSE06, relaxed": 5.0}, {"member": "In:Ga:Zn = 1:1:0, cooled at 10 K/ps", "note": "Over 9 of 32 sites, with a standard error of about 0.93. In r²SCAN the defect would probably ionise first at 2 of them, and the hop is shallow at 2 of them, where a larger cell would probably lower its barrier.", "HSE06": 5.4, "DD-PBE0": 5.1, "HISS": 3.8, "HSE06, relaxed": 5.5}, {"member": "In:Ga:Zn = 1:2:0, cooled at 10 K/ps", "note": "Over 18 of 32 sites, with a standard error of about 0.76. In r²SCAN the defect would probably ionise first at 1 of them, and the hop is shallow at 9 of them, where a larger cell would probably lower its barrier.", "HSE06": 4.4, "DD-PBE0": 4.1, "HISS": 3.2, "HSE06, relaxed": 4.4}, {"member": "In:Ga:Zn = 1:5:0, cooled at 10 K/ps", "note": "Over 17 of 32 sites, with a standard error of about 0.56. In r²SCAN the hop is shallow at 5 of them, where a larger cell would probably lower its barrier.", "HSE06": 5.0, "DD-PBE0": 4.6, "HISS": 3.6, "HSE06, relaxed": 5.0}, {"member": "In:Ga:Zn = 0:1:0, cooled at 10 K/ps", "note": "Over 23 of 32 sites, with a standard error of about 0.60.", "r²SCAN": 4.2, "HSE06": 3.8, "DD-PBE0": 3.3, "HISS": 2.3, "HSE06, relaxed": 3.8}], "agreement": {"margin": 1.87, "all methods": {"on_each_member's_sign": {"agree": 5, "disagree": 0}, "on_each_pair's_order": {"agree": 0, "disagree": 0, "too_close_to_tell": 10}}, "DD-PBE0 against HSE06": {"on_each_member's_sign": {"agree": 5, "disagree": 0}, "on_each_pair's_order": {"agree": 0, "disagree": 0, "too_close_to_tell": 10}, "mean_difference": -0.34, "mean_absolute_difference_as_percent_of_the_mean_size": 7.2, "mean_absolute_difference_in_changes_between_members_as_percent_of_their_mean_size": null}, "HISS against HSE06": {"on_each_member's_sign": {"agree": 5, "disagree": 0}, "on_each_pair's_order": {"agree": 0, "disagree": 0, "too_close_to_tell": 10}, "mean_difference": -1.48, "mean_absolute_difference_as_percent_of_the_mean_size": 31.4, "mean_absolute_difference_in_changes_between_members_as_percent_of_their_mean_size": null}, "HSE06, relaxed against HSE06": {"on_each_member's_sign": {"agree": 5, "disagree": 0}, "on_each_pair's_order": {"agree": 0, "disagree": 0, "too_close_to_tell": 10}, "mean_difference": 0.02, "mean_absolute_difference_as_percent_of_the_mean_size": 0.4, "mean_absolute_difference_in_changes_between_members_as_percent_of_their_mean_size": null}}}]}